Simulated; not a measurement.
{"material": "Bi in Ti at 450 K", "family": "solutes at the grain boundaries of liners, plugs and other chip metals", "design": {"metal": "Ti", "solute": "Bi", "kelvin": 450}, "subject": "A solute's segregation to high-angle grain boundaries of a metal", "method": "The DFT code: r²SCAN with PAW at 420 eV and Gaussian smearing of 0.2 eV, extrapolated to none, with spin where the host is Co, and a starting spin on solutes that may keep one. One solute lies in a crystal of 96 to 128 atoms, or at one of three high-angle boundaries in a periodic bicrystal of 80 to 112. The learned potential PET-OMat (or PET-MAD, for Ti, and for O and F in Co, Mo and W) picks up to four sites at each, and DFT relaxes them. The boundaries' widths, the harmonic vibrations and the thermal expansion come from such a potential. White and Coghlan's isotherm combines the sites. Each energy is corrected, from DFT's stress, for the strain that the cell would release if the grain could swell or the boundary widen. The boundary's stiffness is the potential's.", "check_against_measurements": {"summary": "No usable free energy of one solute was found measured in any of these metals, so the checks are on others. On fourteen pairs in Cu, Ni, Al, Pt and Nb, the change between two solutes was 0.28 eV off, against 0.46 for predicting no change, and on ten in Fe it was 0.55 against 0.35, mostly since P and S were 1.1 and 0.7 eV too strong, with nearly every large change in the right direction. The measured values were about 0.6 of ours, so the error grows with the strength. Four pairs in hcp metals were checked, which is too few for a verdict. Ca and Y in Mg (−0.37 and −0.25 eV) were near the −0.32 and −0.27 that we derived from single boundaries' profiles (Mouhib 2024, whose own value from the peak is about −0.16, and Robson 2016). Co and Cr in Zr were too strong by 1.2 and 0.5 eV, against tracer diffusion's −0.07 and 0 (Corvalán Moya 2007), and the cause is unchecked. In an as-grown Ru film, which needn't be at equilibrium, one impurity that segregates in our calculation wasn't enriched at the boundaries (Wang and co-workers). Nothing checks the deepest site or the added volume, and the clean boundaries' energies, which the reports print, failed a check against hot metals, by threefold in W and Mo.", "properties": {"free energy of segregation to the boundaries": {"bar": "unchecked", "least_change_taken_as_resolved": "0.7 eV"}}, "failed": {"a clean boundary's energy": "an error in a change of 0.60 in the logarithm, against a bar of 0.30 and 0.50 for predicting no change"}}, "limits": "Three ordered boundaries stand for a polycrystal's. The sites fill independently, so solutes neither attract nor repel one another, beyond their own images 5 to 10 Å away. Whether the solute would dissolve or precipitate isn't tested. A site is set aside if the boundary rebuilds around it and stays so without the solute. In the small cell one grain can slide about 1 Å towards a solute. Such sites are kept, and their number is rough. A solute with no preference comes out near −0.05 eV, since the sites that are counted can make several monolayers. The boundaries in Ti, hcp Co and Au include twins or other boundaries of low energy, since some that are more general rebuild in the potential. r²SCAN in the DFT code gives hcp Co a fault of −75 mJ/m², against a measured 27 (Korner 1983), and magnetises Pd, which is held nonmagnetic here. The causes are unchecked. A solute with spin starts from one state in each cell, and no lower one is sought. In test cells of non-magnetic metals, of which only Cu's had a grain boundary, other starts lowered none by more than 0.13 eV, except Co in Au (0.7 eV). At the twist boundaries of Ti and hcp Co, the k-mesh lacks some of the cell's symmetry along its long axis, which the DFT code may warn of. The effect wasn't measured.", "values": [{"property": "volume that one dissolved atom adds", "value": 6.766, "unit": "Å³"}, {"property": "free energy of segregation to the boundaries", "value": -0.422, "unit": "eV"}, {"property": "segregation energy at the deepest site that was calculated", "value": -0.536, "unit": "eV"}], "free_energy_of_segregation_eV_by_kelvin": {"400": -0.431, "500": -0.412, "600": -0.394, "700": -0.379, "800": -0.368, "900": -0.362}, "report": "Ti is hcp here, with a = 2.935 Å, c = 4.637 Å and a bulk modulus of 118 GPa.\nIn the grain, Bi (in place of one Ti, 12 neighbours at 2.94–2.98 Å and the next at 4.16) changes the volume by +6.77 Å³, or +39% of one Ti atom's. The learned potential PET-MAD relaxed that cell, and r²SCAN relaxed it further.\nThe energy to move one Bi from the grain to each site, without vibrations, so that a negative one attracts it. The learned potential PET-MAD picked and first relaxed these sites, and r²SCAN in the DFT code relaxed them further wherever its forces asked for that. A site's number names a place in that clean boundary, and is the same for every solute in this metal. Its count can take in other sites that are nearly alike.\n  Σ13(31-40) tilt, clean 0.84 J/m² at 0 K:\n    -0.10 eV, counted as 2.0 sites/nm² (in place of one Ti, 0.0 Å from site 17, 12 neighbours at 2.81–3.05 Å and the next at 4.11)\n    -0.01 eV, counted as 2.0 sites/nm² (in place of one Ti, 0.1 Å from site 14, 12 neighbours at 2.78–3.14 Å and the next at 4.11)\n    +0.02 eV, counted as 2.0 sites/nm² (in place of one Ti, 0.1 Å from site 16, 12 neighbours at 2.81–3.05 Å and the next at 4.08)\n  (10-11) twin, clean 0.12 J/m² at 0 K:\n    -0.12 eV, counted as 12.9 sites/nm² (in place of one Ti, 0.1 Å from site 6, with like sites only 2.94 Å apart, 12 neighbours at 2.84–3.03 Å and the next at 4.10)\n    +0.01 eV, counted as 12.9 sites/nm² (in place of one Ti, 0.0 Å from site 8, with like sites only 2.87 Å apart, 12 neighbours at 2.90–2.99 Å and the next at 4.12)\n    +0.01 eV, counted as 19.3 sites/nm² (in place of one Ti, 0.0 Å from site 8, with like sites only 2.86 Å apart, 12 neighbours at 2.89–2.99 Å and the next at 4.13)\n  Σ7(0001) twist, clean 0.39 J/m² at 0 K:\n    -0.54 eV, counted as 11.5 sites/nm² (in place of one Ti, 0.2 Å from site 3, with like sites only 2.95 Å apart, 12 neighbours at 2.86–3.04 Å and the next at 4.08)\n    -0.48 eV, counted as 11.5 sites/nm² (in place of one Ti, 0.2 Å from site 2, with like sites only 2.93 Å apart, 12 neighbours at 2.86–3.04 Å and the next at 4.04)\n    -0.09 eV, counted as 23.0 sites/nm² (in place of one Ti, 0.0 Å from site 6, with like sites only 2.92 Å apart, 12 neighbours at 2.88–3.04 Å and the next at 4.15)\nTo the three boundaries together, at 450 K and a quarter of a monolayer, the free energy of segregation is -0.42 eV. It would be -0.48 without the vibrations and thermal expansion, which are the learned potential's, on the structures that it relaxed.\nThe isotherm gives every solute a lone atom's energy, even on neighbouring sites. If only every second one could fill where like sites are marked as close, and no site but those listed, the free energy would be -0.36 eV.", "cells": [{"cell": "clean grain", "k_mesh": [5, 5, 4], "energy_eV": -240419.26746947475, "stress_GPa": [[-0.0823, -0.0, 0.0], [-0.0, -0.0823, 0.0], [0.0, 0.0, -0.0944]], "total_site_moment_bohr_magnetons": 0.0, "start_made_by": "the ideal lattice", "start_angstrom": {"symbols": ["Ti", "Ti", "Ti", "Ti", "Ti", "Ti", "Ti", "Ti", "Ti", "Ti", "Ti", "Ti", "Ti", "Ti", "Ti", "Ti", "Ti", "Ti", "Ti", "Ti", "Ti", "Ti", "Ti", "Ti", "Ti", "Ti", "Ti", "Ti", "Ti", "Ti", "Ti", "Ti", "Ti", "Ti", "Ti", "Ti", "Ti", "Ti", "Ti", "Ti", "Ti", "Ti", "Ti", "Ti", "Ti", "Ti", "Ti", "Ti", "Ti", "Ti", "Ti", "Ti", "Ti", "Ti", "Ti", "Ti", "Ti", "Ti", "Ti", "Ti", "Ti", "Ti", "Ti", "Ti", "Ti", "Ti", "Ti", "Ti", "Ti", "Ti", "Ti", "Ti", "Ti", "Ti", "Ti", "Ti", "Ti", "Ti", "Ti", "Ti", "Ti", "Ti", "Ti", "Ti", "Ti", "Ti", "Ti", "Ti", "Ti", "Ti", "Ti", "Ti", "Ti", "Ti", "Ti", "Ti"], "cell": [[11.7404, 0.0, 0.0], [-5.8702, 10.167485, 0.0], [0.0, 0.0, 13.9107]], "positions": [[0.0, 0.0, 0.0], [0.0, 1.694581, 2.31845], [0.0, 0.0, 4.6369], [0.0, 1.694581, 6.95535], [0.0, 0.0, 9.2738], [0.0, 1.694581, 11.59225], [-1.46755, 2.541871, 0.0], [-1.46755, 4.236452, 2.31845], [-1.46755, 2.541871, 4.6369], [-1.46755, 4.236452, 6.95535], [-1.46755, 2.541871, 9.2738], [-1.46755, 4.236452, 11.59225], [-2.9351, 5.083742, 0.0], [-2.9351, 6.778323, 2.31845], [-2.9351, 5.083742, 4.6369], [-2.9351, 6.778323, 6.95535], [-2.9351, 5.083742, 9.2738], [-2.9351, 6.778323, 11.59225], [-4.40265, 7.625613, 0.0], [-4.40265, 9.320194, 2.31845], [-4.40265, 7.625613, 4.6369], [-4.40265, 9.320194, 6.95535], [-4.40265, 7.625613, 9.2738], [-4.40265, 9.320194, 11.59225], [2.9351, 0.0, 0.0], [2.9351, 1.694581, 2.31845], [2.9351, 0.0, 4.6369], [2.9351, 1.694581, 6.95535], [2.9351, 0.0, 9.2738], [2.9351, 1.694581, 11.59225], [1.46755, 2.541871, 0.0], [1.46755, 4.236452, 2.31845], [1.46755, 2.541871, 4.6369], [1.46755, 4.236452, 6.95535], [1.46755, 2.541871, 9.2738], [1.46755, 4.236452, 11.59225], [0.0, 5.083742, 0.0], [0.0, 6.778323, 2.31845], [0.0, 5.083742, 4.6369], [0.0, 6.778323, 6.95535], [0.0, 5.083742, 9.2738], [0.0, 6.778323, 11.59225], [-1.46755, 7.625613, 0.0], [-1.46755, 9.320194, 2.31845], [-1.46755, 7.625613, 4.6369], [-1.46755, 9.320194, 6.95535], [-1.46755, 7.625613, 9.2738], [-1.46755, 9.320194, 11.59225], [5.8702, 0.0, 0.0], [5.8702, 1.694581, 2.31845], [5.8702, 0.0, 4.6369], [5.8702, 1.694581, 6.95535], [5.8702, 0.0, 9.2738], [5.8702, 1.694581, 11.59225], [4.40265, 2.541871, 0.0], [4.40265, 4.236452, 2.31845], [4.40265, 2.541871, 4.6369], [4.40265, 4.236452, 6.95535], [4.40265, 2.541871, 9.2738], [4.40265, 4.236452, 11.59225], [2.9351, 5.083742, 0.0], [2.9351, 6.778323, 2.31845], [2.9351, 5.083742, 4.6369], [2.9351, 6.778323, 6.95535], [2.9351, 5.083742, 9.2738], [2.9351, 6.778323, 11.59225], [1.46755, 7.625613, 0.0], [1.46755, 9.320194, 2.31845], [1.46755, 7.625613, 4.6369], [1.46755, 9.320194, 6.95535], [1.46755, 7.625613, 9.2738], [1.46755, 9.320194, 11.59225], [8.8053, 0.0, 0.0], [8.8053, 1.694581, 2.31845], [8.8053, 0.0, 4.6369], [8.8053, 1.694581, 6.95535], [8.8053, 0.0, 9.2738], [8.8053, 1.694581, 11.59225], [7.33775, 2.541871, 0.0], [7.33775, 4.236452, 2.31845], [7.33775, 2.541871, 4.6369], [7.33775, 4.236452, 6.95535], [7.33775, 2.541871, 9.2738], [7.33775, 4.236452, 11.59225], [5.8702, 5.083742, 0.0], [5.8702, 6.778323, 2.31845], [5.8702, 5.083742, 4.6369], [5.8702, 6.778323, 6.95535], [5.8702, 5.083742, 9.2738], [5.8702, 6.778323, 11.59225], [4.40265, 7.625613, 0.0], [4.40265, 9.320194, 2.31845], [4.40265, 7.625613, 4.6369], [4.40265, 9.320194, 6.95535], [4.40265, 7.625613, 9.2738], [4.40265, 9.320194, 11.59225]]}, "relaxed_by_dft_angstrom": {"symbols": ["Ti", "Ti", "Ti", "Ti", "Ti", "Ti", "Ti", "Ti", "Ti", "Ti", "Ti", "Ti", "Ti", "Ti", "Ti", "Ti", "Ti", "Ti", "Ti", "Ti", "Ti", "Ti", "Ti", "Ti", "Ti", "Ti", "Ti", "Ti", "Ti", "Ti", "Ti", "Ti", "Ti", "Ti", "Ti", "Ti", "Ti", "Ti", "Ti", "Ti", "Ti", "Ti", "Ti", "Ti", "Ti", "Ti", "Ti", "Ti", "Ti", "Ti", "Ti", "Ti", "Ti", "Ti", "Ti", "Ti", "Ti", "Ti", "Ti", "Ti", "Ti", "Ti", "Ti", "Ti", "Ti", "Ti", "Ti", "Ti", "Ti", "Ti", "Ti", "Ti", "Ti", "Ti", "Ti", "Ti", "Ti", "Ti", "Ti", "Ti", "Ti", "Ti", "Ti", "Ti", "Ti", "Ti", "Ti", "Ti", "Ti", "Ti", "Ti", "Ti", "Ti", "Ti", "Ti", "Ti"], "cell": [[11.7404, 0.0, 0.0], [-5.8702, 10.167485, 0.0], [0.0, 0.0, 13.9107]], "positions": [[-0.0, -0.0, -0.0], [0.0, 1.694581, 2.31845], [-0.0, -0.0, 4.6369], [0.0, 1.694581, 6.95535], [-0.0, -0.0, 9.2738], [0.0, 1.694581, 11.59225], [-1.46755, 2.541871, -0.0], [-1.46755, 4.236452, 2.31845], [-1.46755, 2.541871, 4.6369], [-1.46755, 4.236452, 6.95535], [-1.46755, 2.541871, 9.2738], [-1.46755, 4.236452, 11.59225], [-2.9351, 5.083742, -0.0], [-2.9351, 6.778323, 2.31845], [-2.9351, 5.083742, 4.6369], [-2.9351, 6.778323, 6.95535], [-2.9351, 5.083742, 9.2738], [-2.9351, 6.778323, 11.59225], [-4.40265, 7.625613, -0.0], [-4.40265, 9.320194, 2.31845], [-4.40265, 7.625613, 4.6369], [-4.40265, 9.320194, 6.95535], [-4.40265, 7.625613, 9.2738], [-4.40265, 9.320194, 11.59225], [2.9351, -0.0, -0.0], [2.9351, 1.694581, 2.31845], [2.9351, -0.0, 4.6369], [2.9351, 1.694581, 6.95535], [2.9351, -0.0, 9.2738], [2.9351, 1.694581, 11.59225], [1.46755, 2.541871, -0.0], [1.46755, 4.236452, 2.31845], [1.46755, 2.541871, 4.6369], [1.46755, 4.236452, 6.95535], [1.46755, 2.541871, 9.2738], [1.46755, 4.236452, 11.59225], [-0.0, 5.083742, -0.0], [-0.0, 6.778323, 2.31845], [-0.0, 5.083742, 4.6369], [-0.0, 6.778323, 6.95535], [-0.0, 5.083742, 9.2738], [-0.0, 6.778323, 11.59225], [-1.46755, 7.625613, -0.0], [-1.46755, 9.320194, 2.31845], [-1.46755, 7.625613, 4.6369], [-1.46755, 9.320194, 6.95535], [-1.46755, 7.625613, 9.2738], [-1.46755, 9.320194, 11.59225], [5.8702, -0.0, -0.0], [5.8702, 1.694581, 2.31845], [5.8702, -0.0, 4.6369], [5.8702, 1.694581, 6.95535], [5.8702, -0.0, 9.2738], [5.8702, 1.694581, 11.59225], [4.40265, 2.541871, -0.0], [4.40265, 4.236452, 2.31845], [4.40265, 2.541871, 4.6369], [4.40265, 4.236452, 6.95535], [4.40265, 2.541871, 9.2738], [4.40265, 4.236452, 11.59225], [2.9351, 5.083742, -0.0], [2.9351, 6.778323, 2.31845], [2.9351, 5.083742, 4.6369], [2.9351, 6.778323, 6.95535], [2.9351, 5.083742, 9.2738], [2.9351, 6.778323, 11.59225], [1.46755, 7.625613, -0.0], [1.46755, 9.320194, 2.31845], [1.46755, 7.625613, 4.6369], [1.46755, 9.320194, 6.95535], [1.46755, 7.625613, 9.2738], [1.46755, 9.320194, 11.59225], [8.8053, -0.0, -0.0], [8.8053, 1.694581, 2.31845], [8.8053, -0.0, 4.6369], [8.8053, 1.694581, 6.95535], [8.8053, -0.0, 9.2738], [8.8053, 1.694581, 11.59225], [7.33775, 2.541871, -0.0], [7.33775, 4.236452, 2.31845], [7.33775, 2.541871, 4.6369], [7.33775, 4.236452, 6.95535], [7.33775, 2.541871, 9.2738], [7.33775, 4.236452, 11.59225], [5.8702, 5.083742, -0.0], [5.8702, 6.778323, 2.31845], [5.8702, 5.083742, 4.6369], [5.8702, 6.778323, 6.95535], [5.8702, 5.083742, 9.2738], [5.8702, 6.778323, 11.59225], [4.40265, 7.625613, -0.0], [4.40265, 9.320194, 2.31845], [4.40265, 7.625613, 4.6369], [4.40265, 9.320194, 6.95535], [4.40265, 7.625613, 9.2738], [4.40265, 9.320194, 11.59225]]}}, {"cell": "grain with one Bi", "site": "in place of one Ti, 12 neighbours at 2.94–2.98 Å and the next at 4.16", "energy_from_the_grain_eV": 0.0, "k_mesh": [5, 5, 4], "energy_eV": -250326.17039511792, "stress_GPa": [[-0.4597, 0.0, -0.0], [0.0, -0.4597, -0.0], [-0.0, -0.0, -0.7758]], "total_site_moment_bohr_magnetons": 0.0, "start_made_by": "relaxation in the learned potential PET-MAD", "start_angstrom": {"symbols": ["Bi", "Ti", "Ti", "Ti", "Ti", "Ti", "Ti", "Ti", "Ti", "Ti", "Ti", "Ti", "Ti", "Ti", "Ti", "Ti", "Ti", "Ti", "Ti", "Ti", "Ti", "Ti", "Ti", "Ti", "Ti", "Ti", "Ti", "Ti", "Ti", "Ti", "Ti", "Ti", "Ti", "Ti", "Ti", "Ti", "Ti", "Ti", "Ti", "Ti", "Ti", "Ti", "Ti", "Ti", "Ti", "Ti", "Ti", "Ti", "Ti", "Ti", "Ti", "Ti", "Ti", "Ti", "Ti", "Ti", "Ti", "Ti", "Ti", "Ti", "Ti", "Ti", "Ti", "Ti", "Ti", "Ti", "Ti", "Ti", "Ti", "Ti", "Ti", "Ti", "Ti", "Ti", "Ti", "Ti", "Ti", "Ti", "Ti", "Ti", "Ti", "Ti", "Ti", "Ti", "Ti", "Ti", "Ti", "Ti", "Ti", "Ti", "Ti", "Ti", "Ti", "Ti", "Ti", "Ti"], "cell": [[11.7404, 0.0, 0.0], [-5.8702, 10.167485, 0.0], [0.0, 0.0, 13.9107]], "positions": [[0.000944, 0.003896, 0.004883], [0.000944, 1.72682, 2.371845], [0.000944, 0.003896, 4.626586], [0.000944, 1.692759, 6.960233], [0.000944, 0.003896, 9.29388], [0.000944, 1.72682, 11.548621], [-1.522154, 2.565548, 0.004883], [-1.468575, 4.231979, 2.327229], [-1.464437, 2.548386, 4.653793], [-1.462536, 4.245858, 6.960233], [-1.464437, 2.548386, 9.266673], [-1.468575, 4.231979, 11.593237], [-2.915643, 5.098327, 0.004883], [-2.942388, 6.784698, 2.327229], [-2.9389, 5.0849, 4.641652], [-2.927349, 6.782989, 6.960233], [-2.9389, 5.0849, 9.278814], [-2.942388, 6.784698, 11.593237], [-4.412349, 7.571513, 0.004883], [-4.377161, 9.309919, 2.371845], [-4.398354, 7.630079, 4.653793], [-4.406658, 9.32695, 6.960233], [-4.398354, 7.630079, 9.266673], [-4.377161, 9.309919, 11.548621], [2.980949, 0.042112, 0.004883], [2.9672, 1.716465, 2.363973], [2.937228, 0.000709, 4.653793], [2.938758, 1.700044, 6.960233], [2.937228, 0.000709, 9.266673], [2.9672, 1.716465, 11.556493], [1.524042, 2.565548, 0.004883], [1.470463, 4.231979, 2.327229], [1.466325, 2.548386, 4.653793], [1.464425, 4.245858, 6.960233], [1.466325, 2.548386, 9.266673], [1.470463, 4.231979, 11.593237], [0.000944, 5.056282, 0.004883], [0.000944, 6.782219, 2.304387], [0.000944, 5.090766, 4.636647], [0.000944, 6.782219, 6.960233], [0.000944, 5.090766, 9.283819], [0.000944, 6.782219, 11.61608], [-1.493761, 7.645188, 0.004883], [-1.472869, 9.329981, 2.327229], [-1.463898, 7.627946, 4.636647], [-1.463869, 9.317811, 6.960233], [-1.463898, 7.627946, 9.283819], [-1.472869, 9.329981, 11.593237], [5.871144, -0.017481, 0.004883], [5.871144, 1.700258, 2.317817], [5.871144, 0.009374, 4.641652], [5.871144, 1.693909, 6.960233], [5.871144, 0.009374, 9.278814], [5.871144, 1.700258, 11.602649], [4.395133, 2.540882, 0.004883], [4.405137, 4.239458, 2.317817], [4.411246, 2.550185, 4.651479], [4.399638, 4.242632, 6.960233], [4.411246, 2.550185, 9.268987], [4.405137, 4.239458, 11.602649], [2.917531, 5.098327, 0.004883], [2.944277, 6.784698, 2.327229], [2.940788, 5.0849, 4.641652], [2.929237, 6.782989, 6.960233], [2.940788, 5.0849, 9.278814], [2.944277, 6.784698, 11.593237], [1.495649, 7.645188, 0.004883], [1.474757, 9.329981, 2.327229], [1.465786, 7.627946, 4.636647], [1.465757, 9.317811, 6.960233], [1.465786, 7.627946, 9.283819], [1.474757, 9.329981, 11.593237], [8.76134, 0.042112, 0.004883], [8.775088, 1.716465, 2.363973], [8.805061, 0.000709, 4.653793], [8.80353, 1.700044, 6.960233], [8.805061, 0.000709, 9.266673], [8.775088, 1.716465, 11.556493], [7.347156, 2.540882, 0.004883], [7.337152, 4.239458, 2.317817], [7.331043, 2.550185, 4.651479], [7.34265, 4.242632, 6.960233], [7.331043, 2.550185, 9.268987], [7.337152, 4.239458, 11.602649], [5.871144, 5.097409, 0.004883], [5.871144, 6.746243, 2.363973], [5.871144, 5.078803, 4.651479], [5.871144, 6.779086, 6.960233], [5.871144, 5.078803, 9.268987], [5.871144, 6.746243, 11.556493], [4.414238, 7.571513, 0.004883], [4.379049, 9.309919, 2.371845], [4.400242, 7.630079, 4.653793], [4.408546, 9.32695, 6.960233], [4.400242, 7.630079, 9.266673], [4.379049, 9.309919, 11.548621]]}, "relaxed_by_dft_angstrom": {"symbols": ["Bi", "Ti", "Ti", "Ti", "Ti", "Ti", "Ti", "Ti", "Ti", "Ti", "Ti", "Ti", "Ti", "Ti", "Ti", "Ti", "Ti", "Ti", "Ti", "Ti", "Ti", "Ti", "Ti", "Ti", "Ti", "Ti", "Ti", "Ti", "Ti", "Ti", "Ti", "Ti", "Ti", "Ti", "Ti", "Ti", "Ti", "Ti", "Ti", "Ti", "Ti", "Ti", "Ti", "Ti", "Ti", "Ti", "Ti", "Ti", "Ti", "Ti", "Ti", "Ti", "Ti", "Ti", "Ti", "Ti", "Ti", "Ti", "Ti", "Ti", "Ti", "Ti", "Ti", "Ti", "Ti", "Ti", "Ti", "Ti", "Ti", "Ti", "Ti", "Ti", "Ti", "Ti", "Ti", "Ti", "Ti", "Ti", "Ti", "Ti", "Ti", "Ti", "Ti", "Ti", "Ti", "Ti", "Ti", "Ti", "Ti", "Ti", "Ti", "Ti", "Ti", "Ti", "Ti", "Ti"], "cell": [[11.7404, 0.0, 0.0], [-5.8702, 10.167485, 0.0], [0.0, 0.0, 13.9107]], "positions": [[0.000944, 0.003896, 0.004883], [0.000944, 1.731035, 2.386563], [0.000944, 0.003896, 4.619745], [0.000944, 1.689175, 6.960233], [0.000944, 0.003896, 9.300721], [0.000944, 1.731035, 11.533903], [-1.509909, 2.567834, 0.004883], [-1.473286, 4.232306, 2.33527], [-1.465189, 2.548222, 4.653122], [-1.464228, 4.246377, 6.960233], [-1.465189, 2.548222, 9.267344], [-1.473286, 4.232306, 11.585196], [-2.922987, 5.094087, 0.004883], [-2.944461, 6.780455, 2.33527], [-2.939091, 5.084789, 4.644986], [-2.927746, 6.781264, 6.960233], [-2.939091, 5.084789, 9.27548], [-2.944461, 6.780455, 11.585196], [-4.404247, 7.580975, 0.004883], [-4.37351, 9.307812, 2.386563], [-4.398872, 7.629509, 4.653122], [-4.409761, 9.328741, 6.960233], [-4.398872, 7.629509, 9.267344], [-4.37351, 9.307812, 11.533903], [2.976806, 0.030364, 0.004883], [2.97486, 1.720887, 2.359956], [2.937462, 0.001442, 4.653122], [2.934793, 1.697754, 6.960233], [2.937462, 0.001442, 9.267344], [2.97486, 1.720887, 11.56051], [1.511797, 2.567834, 0.004883], [1.475174, 4.232306, 2.33527], [1.467078, 2.548222, 4.653122], [1.466117, 4.246377, 6.960233], [1.467078, 2.548222, 9.267344], [1.475174, 4.232306, 11.585196], [0.000944, 5.073658, 0.004883], [0.000944, 6.782219, 2.307821], [0.000944, 5.091954, 4.636476], [0.000944, 6.782219, 6.960233], [0.000944, 5.091954, 9.28399], [0.000944, 6.782219, 11.612645], [-1.478713, 7.6365, 0.004883], [-1.470231, 9.333897, 2.33527], [-1.462869, 7.627352, 4.636476], [-1.462573, 9.319017, 6.960233], [-1.462869, 7.627352, 9.28399], [-1.470231, 9.333897, 11.585196], [5.871144, -0.009, 0.004883], [5.871144, 1.70961, 2.324373], [5.871144, 0.009595, 4.644986], [5.871144, 1.692569, 6.960233], [5.871144, 0.009595, 9.27548], [5.871144, 1.70961, 11.596093], [4.416137, 2.553009, 0.004883], [4.413235, 4.234782, 2.324373], [4.411415, 2.550283, 4.655652], [4.398477, 4.243302, 6.960233], [4.411415, 2.550283, 9.264814], [4.413235, 4.234782, 11.596093], [2.924876, 5.094087, 0.004883], [2.946349, 6.780455, 2.33527], [2.940979, 5.084789, 4.644986], [2.929634, 6.781264, 6.960233], [2.940979, 5.084789, 9.27548], [2.946349, 6.780455, 11.585196], [1.480602, 7.6365, 0.004883], [1.472119, 9.333897, 2.33527], [1.464757, 7.627352, 4.636476], [1.464461, 9.319017, 6.960233], [1.464757, 7.627352, 9.28399], [1.472119, 9.333897, 11.585196], [8.765482, 0.030364, 0.004883], [8.767428, 1.720887, 2.359956], [8.804827, 0.001442, 4.653122], [8.807495, 1.697754, 6.960233], [8.804827, 0.001442, 9.267344], [8.767428, 1.720887, 11.56051], [7.326151, 2.553009, 0.004883], [7.329053, 4.234782, 2.324373], [7.330873, 2.550283, 4.655652], [7.343811, 4.243302, 6.960233], [7.330873, 2.550283, 9.264814], [7.329053, 4.234782, 11.596093], [5.871144, 5.073155, 0.004883], [5.871144, 6.737399, 2.359956], [5.871144, 5.078607, 4.655652], [5.871144, 6.783664, 6.960233], [5.871144, 5.078607, 9.264814], [5.871144, 6.737399, 11.56051], [4.406136, 7.580975, 0.004883], [4.375398, 9.307812, 2.386563], [4.40076, 7.629509, 4.653122], [4.411649, 9.328741, 6.960233], [4.40076, 7.629509, 9.267344], [4.375398, 9.307812, 11.533903]]}}, {"cell": "clean Σ13(31-40) tilt boundary", "k_mesh": [4, 3, 2], "energy_eV": -280478.9120762817, "stress_GPa": [[-3.136, -0.0759, -0.1435], [-0.0759, -0.3206, -0.0244], [-0.1435, -0.0244, -0.8672]], "total_site_moment_bohr_magnetons": 0.0, "start_made_by": "relaxation in the learned potential PET-MAD", "start_angstrom": {"symbols": ["Ti", "Ti", "Ti", "Ti", "Ti", "Ti", "Ti", "Ti", "Ti", "Ti", "Ti", "Ti", "Ti", "Ti", "Ti", "Ti", "Ti", "Ti", "Ti", "Ti", "Ti", "Ti", "Ti", "Ti", "Ti", "Ti", "Ti", "Ti", "Ti", "Ti", "Ti", "Ti", "Ti", "Ti", "Ti", "Ti", "Ti", "Ti", "Ti", "Ti", "Ti", "Ti", "Ti", "Ti", "Ti", "Ti", "Ti", "Ti", "Ti", "Ti", "Ti", "Ti", "Ti", "Ti", "Ti", "Ti", "Ti", "Ti", "Ti", "Ti", "Ti", "Ti", "Ti", "Ti", "Ti", "Ti", "Ti", "Ti", "Ti", "Ti", "Ti", "Ti", "Ti", "Ti", "Ti", "Ti", "Ti", "Ti", "Ti", "Ti", "Ti", "Ti", "Ti", "Ti", "Ti", "Ti", "Ti", "Ti", "Ti", "Ti", "Ti", "Ti", "Ti", "Ti", "Ti", "Ti", "Ti", "Ti", "Ti", "Ti", "Ti", "Ti", "Ti", "Ti", "Ti", "Ti", "Ti", "Ti", "Ti", "Ti", "Ti", "Ti"], "cell": [[9.2738, 0.0, 0.0], [0.0, 10.582654, 0.0], [2.086605, -4.938572, 19.524311]], "positions": [[8.28454, 0.054344, 15.128377], [10.50137, 6.194177, 14.885966], [7.538523, 2.852863, 15.818952], [10.363365, -1.494287, 15.483573], [8.005874, 5.680644, 16.382661], [10.213457, 1.228113, 16.4364], [7.984972, -2.030272, 17.153544], [10.044853, 4.093215, 16.814181], [7.900077, 0.761094, 18.014877], [10.309619, -3.689929, 17.655989], [7.80404, 3.67524, 18.53224], [10.24223, -0.876169, 18.376243], [7.956606, -4.107916, 19.294708], [10.191912, 2.090138, 19.084585], [1.199149, 3.616692, 0.462917], [3.434455, 9.814746, 0.252795], [1.148831, 6.582999, 1.17126], [3.587021, 2.03159, 1.015263], [1.081442, 9.396759, 1.891513], [3.490984, 4.945736, 1.532626], [1.346208, 1.613615, 2.733321], [3.40609, 7.737102, 2.393959], [1.177604, 4.478717, 3.111103], [3.385187, 0.026186, 3.164842], [1.027696, 7.201117, 4.06393], [3.852539, 2.853967, 3.72855], [0.889691, -0.487348, 4.661536], [3.106521, 5.652486, 4.419126], [9.22433, 2.667513, 14.161333], [3.19349, -2.632634, 14.402546], [8.777668, 5.357126, 13.477312], [1.925109, 0.89383, 13.749151], [9.54044, -2.452385, 12.815077], [2.073404, 3.833525, 13.125368], [9.078475, 0.382243, 12.218897], [2.203842, 6.518549, 12.106542], [9.113709, 3.333952, 11.418415], [2.378839, -1.214925, 11.834881], [9.151986, 6.068601, 10.530876], [2.144233, 1.670867, 11.042547], [9.231581, -1.655996, 10.125378], [2.240914, 4.457767, 10.149531], [9.150147, 1.249063, 9.397972], [2.15948, 7.362826, 9.422124], [9.246828, 4.035963, 8.504955], [2.239075, -0.361771, 9.016626], [9.012222, 6.921755, 7.712621], [2.277352, 2.372878, 8.129088], [9.187219, -0.811719, 7.44096], [2.312587, 5.324586, 7.328606], [9.317657, 1.873305, 6.422135], [1.850622, 8.159215, 6.732426], [9.465952, 4.813, 5.798351], [2.613393, 0.349703, 6.07019], [8.197571, 8.339464, 5.144956], [2.166732, 3.039317, 5.38617], [3.64764, 0.054344, 15.128377], [5.86447, 6.194177, 14.885966], [2.901623, 2.852863, 15.818952], [5.726465, -1.494287, 15.483573], [3.368974, 5.680644, 16.382661], [5.576557, 1.228113, 16.4364], [3.348072, -2.030272, 17.153544], [5.407953, 4.093215, 16.814181], [3.263177, 0.761094, 18.014877], [5.672719, -3.689929, 17.655989], [3.16714, 3.67524, 18.53224], [5.60533, -0.876169, 18.376243], [3.319706, -4.107916, 19.294708], [5.555012, 2.090138, 19.084585], [5.836049, 3.616692, 0.462917], [8.071355, 9.814746, 0.252795], [5.785731, 6.582999, 1.17126], [8.223921, 2.03159, 1.015263], [5.718342, 9.396759, 1.891513], [8.127884, 4.945736, 1.532626], [5.983108, 1.613615, 2.733321], [8.04299, 7.737102, 2.393959], [5.814504, 4.478717, 3.111103], [8.022087, 0.026186, 3.164842], [5.664596, 7.201117, 4.06393], [8.489439, 2.853967, 3.72855], [5.526591, -0.487348, 4.661536], [7.743421, 5.652486, 4.419126], [4.58743, 2.667513, 14.161333], [7.83039, -2.632634, 14.402546], [4.140768, 5.357126, 13.477312], [6.562009, 0.89383, 13.749151], [4.90354, -2.452385, 12.815077], [6.710304, 3.833525, 13.125368], [4.441575, 0.382243, 12.218897], [6.840742, 6.518549, 12.106542], [4.476809, 3.333952, 11.418415], [7.015739, -1.214925, 11.834881], [4.515086, 6.068601, 10.530876], [6.781133, 1.670867, 11.042547], [4.594681, -1.655996, 10.125378], [6.877814, 4.457767, 10.149531], [4.513247, 1.249063, 9.397972], [6.79638, 7.362826, 9.422124], [4.609928, 4.035963, 8.504955], [6.875975, -0.361771, 9.016626], [4.375322, 6.921755, 7.712621], [6.914252, 2.372878, 8.129088], [4.550319, -0.811719, 7.44096], [6.949487, 5.324586, 7.328606], [4.680757, 1.873305, 6.422135], [6.487522, 8.159215, 6.732426], [4.829052, 4.813, 5.798351], [7.250293, 0.349703, 6.07019], [3.560671, 8.339464, 5.144956], [6.803632, 3.039317, 5.38617]]}, "relaxed_by_dft_angstrom": {"symbols": ["Ti", "Ti", "Ti", "Ti", "Ti", "Ti", "Ti", "Ti", "Ti", "Ti", "Ti", "Ti", "Ti", "Ti", "Ti", "Ti", "Ti", "Ti", "Ti", "Ti", "Ti", "Ti", "Ti", "Ti", "Ti", "Ti", "Ti", "Ti", "Ti", "Ti", "Ti", "Ti", "Ti", "Ti", "Ti", "Ti", "Ti", "Ti", "Ti", "Ti", "Ti", "Ti", "Ti", "Ti", "Ti", "Ti", "Ti", "Ti", "Ti", "Ti", "Ti", "Ti", "Ti", "Ti", "Ti", "Ti", "Ti", "Ti", "Ti", "Ti", "Ti", "Ti", "Ti", "Ti", "Ti", "Ti", "Ti", "Ti", "Ti", "Ti", "Ti", "Ti", "Ti", "Ti", "Ti", "Ti", "Ti", "Ti", "Ti", "Ti", "Ti", "Ti", "Ti", "Ti", "Ti", "Ti", "Ti", "Ti", "Ti", "Ti", "Ti", "Ti", "Ti", "Ti", "Ti", "Ti", "Ti", "Ti", "Ti", "Ti", "Ti", "Ti", "Ti", "Ti", "Ti", "Ti", "Ti", "Ti", "Ti", "Ti", "Ti", "Ti"], "cell": [[9.2738, 0.0, 0.0], [0.0, 10.582654, 0.0], [2.086605, -4.938572, 19.524311]], "positions": [[8.266245, -0.003844, 15.125327], [10.488684, 6.119645, 14.911225], [7.601742, 2.863128, 15.837667], [10.343627, -1.551484, 15.533203], [7.991599, 5.681297, 16.443662], [10.244124, 1.194685, 16.413109], [7.950306, -2.040427, 17.19225], [10.093816, 4.073308, 16.882448], [7.910004, 0.767075, 17.980974], [10.285554, -3.683872, 17.661337], [7.833141, 3.657098, 18.557568], [10.222191, -0.878294, 18.394464], [7.947344, -4.088056, 19.29952], [10.214422, 2.043683, 19.083473], [1.176639, 3.663147, 0.464029], [3.443718, 9.794886, 0.247982], [1.16887, 6.585124, 1.153038], [3.55792, 2.049732, 0.989935], [1.105507, 9.390702, 1.886165], [3.481057, 4.939755, 1.566528], [1.297245, 1.633522, 2.665054], [3.440755, 7.747257, 2.355253], [1.146937, 4.512145, 3.134393], [3.399462, 0.025533, 3.103841], [1.047434, 7.258314, 4.0143], [3.789319, 2.843702, 3.709835], [0.902377, -0.412815, 4.636277], [3.124816, 5.710673, 4.422176], [9.23041, 2.62554, 14.116963], [3.206888, -2.692462, 14.452464], [8.82481, 5.311663, 13.444288], [1.936064, 0.812288, 13.72427], [9.512648, -2.419723, 12.813399], [2.11737, 3.764682, 13.100728], [9.10428, 0.410212, 12.159538], [2.169004, 6.491472, 12.125931], [9.143169, 3.333716, 11.389454], [2.366476, -1.235673, 11.780823], [9.128286, 6.096689, 10.534258], [2.159727, 1.670412, 11.020416], [9.245279, -1.649528, 10.119512], [2.241889, 4.450624, 10.15898], [9.149172, 1.256206, 9.388523], [2.145783, 7.356358, 9.427991], [9.231334, 4.036418, 8.527087], [2.262776, -0.389859, 9.013244], [9.024585, 6.942502, 7.76668], [2.247892, 2.373114, 8.158049], [9.222057, -0.784643, 7.421572], [2.286781, 5.296618, 7.387965], [9.273691, 1.942148, 6.446775], [1.878413, 8.126553, 6.734103], [9.454997, 4.894541, 5.823233], [2.566251, 0.395167, 6.103214], [8.184173, 8.399292, 5.095038], [2.160651, 3.08129, 5.43054], [3.629345, -0.003844, 15.125327], [5.851784, 6.119645, 14.911225], [2.964842, 2.863128, 15.837667], [5.706727, -1.551484, 15.533203], [3.354699, 5.681297, 16.443662], [5.607224, 1.194685, 16.413109], [3.313406, -2.040427, 17.19225], [5.456916, 4.073308, 16.882448], [3.273104, 0.767075, 17.980974], [5.648654, -3.683872, 17.661337], [3.196241, 3.657098, 18.557568], [5.585291, -0.878294, 18.394464], [3.310444, -4.088056, 19.29952], [5.577522, 2.043683, 19.083473], [5.813539, 3.663147, 0.464029], [8.080618, 9.794886, 0.247982], [5.80577, 6.585124, 1.153038], [8.19482, 2.049732, 0.989935], [5.742407, 9.390702, 1.886165], [8.117957, 4.939755, 1.566528], [5.934145, 1.633522, 2.665054], [8.077655, 7.747257, 2.355253], [5.783837, 4.512145, 3.134393], [8.036362, 0.025533, 3.103841], [5.684334, 7.258314, 4.0143], [8.426219, 2.843702, 3.709835], [5.539277, -0.412815, 4.636277], [7.761716, 5.710673, 4.422176], [4.59351, 2.62554, 14.116963], [7.843788, -2.692462, 14.452464], [4.18791, 5.311663, 13.444288], [6.572964, 0.812288, 13.72427], [4.875748, -2.419723, 12.813399], [6.75427, 3.764682, 13.100728], [4.46738, 0.410212, 12.159538], [6.805904, 6.491472, 12.125931], [4.506269, 3.333716, 11.389454], [7.003376, -1.235673, 11.780823], [4.491386, 6.096689, 10.534258], [6.796627, 1.670412, 11.020416], [4.608379, -1.649528, 10.119512], [6.878789, 4.450624, 10.15898], [4.512272, 1.256206, 9.388523], [6.782683, 7.356358, 9.427991], [4.594434, 4.036418, 8.527087], [6.899676, -0.389859, 9.013244], [4.387685, 6.942502, 7.76668], [6.884792, 2.373114, 8.158049], [4.585157, -0.784643, 7.421572], [6.923681, 5.296618, 7.387965], [4.636791, 1.942148, 6.446775], [6.515313, 8.126553, 6.734103], [4.818097, 4.894541, 5.823233], [7.203151, 0.395167, 6.103214], [3.547273, 8.399292, 5.095038], [6.797551, 3.08129, 5.43054]]}}, {"cell": "Σ13(31-40) tilt boundary with one Bi", "site": "in place of one Ti, 0.0 Å from site 17, 12 neighbours at 2.81–3.05 Å and the next at 4.11", "energy_from_the_grain_eV": -0.099, "k_mesh": [4, 3, 2], "energy_eV": -290385.91365831427, "stress_GPa": [[-3.6612, -0.0021, -0.295], [-0.0021, -0.6661, -0.0553], [-0.295, -0.0553, -1.3664]], "total_site_moment_bohr_magnetons": 0.0, "start_made_by": "relaxation in the learned potential PET-MAD", "start_angstrom": {"symbols": ["Ti", "Ti", "Ti", "Ti", "Bi", "Ti", "Ti", "Ti", "Ti", "Ti", "Ti", "Ti", "Ti", "Ti", "Ti", "Ti", "Ti", "Ti", "Ti", "Ti", "Ti", "Ti", "Ti", "Ti", "Ti", "Ti", "Ti", "Ti", "Ti", "Ti", "Ti", "Ti", "Ti", "Ti", "Ti", "Ti", "Ti", "Ti", "Ti", "Ti", "Ti", "Ti", "Ti", "Ti", "Ti", "Ti", "Ti", "Ti", "Ti", "Ti", "Ti", "Ti", "Ti", "Ti", "Ti", "Ti", "Ti", "Ti", "Ti", "Ti", "Ti", "Ti", "Ti", "Ti", "Ti", "Ti", "Ti", "Ti", "Ti", "Ti", "Ti", "Ti", "Ti", "Ti", "Ti", "Ti", "Ti", "Ti", "Ti", "Ti", "Ti", "Ti", "Ti", "Ti", "Ti", "Ti", "Ti", "Ti", "Ti", "Ti", "Ti", "Ti", "Ti", "Ti", "Ti", "Ti", "Ti", "Ti", "Ti", "Ti", "Ti", "Ti", "Ti", "Ti", "Ti", "Ti", "Ti", "Ti", "Ti", "Ti", "Ti", "Ti"], "cell": [[9.2738, 0.0, 0.0], [0.0, 10.582654, 0.0], [2.086605, -4.938572, 19.524311]], "positions": [[8.261876, 0.025927, 15.129693], [10.509976, 6.14539, 14.929411], [7.669853, 2.899552, 15.770378], [10.36324, -1.491449, 15.509567], [7.977512, 5.770247, 16.496089], [10.238868, 1.258264, 16.398034], [7.947255, -1.943482, 17.183283], [10.224437, 4.092419, 17.039662], [7.922654, 0.816274, 17.983912], [10.34796, -3.624916, 17.743686], [7.881003, 3.650259, 18.62813], [10.230809, -0.838324, 18.375356], [7.973993, -4.107062, 19.371149], [10.245683, 2.0641, 19.110609], [1.185273, 3.658965, 0.435222], [3.458391, 9.814194, 0.302799], [1.188419, 6.568406, 1.166838], [3.568189, 2.062773, 1.003745], [1.136343, 9.359067, 1.940092], [3.495617, 4.938584, 1.568157], [1.301385, 1.613751, 2.671773], [3.456493, 7.734118, 2.375912], [1.159209, 4.485471, 3.126555], [3.415481, 0.028473, 3.130051], [1.054898, 7.226525, 4.035589], [3.803546, 2.838684, 3.722072], [0.912252, -0.429201, 4.656537], [3.137393, 5.693893, 4.422748], [9.19495, 2.537458, 14.010885], [3.194222, -2.668961, 14.436137], [8.740648, 5.284679, 13.479963], [1.950131, 0.818363, 13.698348], [9.499893, -2.453432, 12.829425], [2.078356, 3.782685, 13.100574], [9.102545, 0.357594, 12.154009], [2.13548, 6.475021, 12.130449], [9.135147, 3.33465, 11.353137], [2.347693, -1.240443, 11.764655], [9.10667, 6.076181, 10.550771], [2.142, 1.663151, 11.017786], [9.235539, -1.67887, 10.11603], [2.234206, 4.45317, 10.145655], [9.146227, 1.229343, 9.375691], [2.133643, 7.340087, 9.42788], [9.223473, 4.024947, 8.52664], [2.257697, -0.40279, 9.012811], [9.022587, 6.916401, 7.768606], [2.241982, 2.367061, 8.160383], [9.22447, -0.81313, 7.425105], [2.28521, 5.281474, 7.377171], [9.277274, 1.918471, 6.450404], [1.88127, 8.110392, 6.743092], [9.455637, 4.865853, 5.826801], [2.566508, 0.3806, 6.120895], [8.186633, 8.382433, 5.101544], [2.164764, 3.060916, 5.427567], [3.620296, 0.04167, 15.133087], [5.742411, 6.272738, 14.8904], [2.997102, 2.906244, 15.823651], [5.687318, -1.457191, 15.516936], [3.349846, 5.705698, 16.485333], [5.626808, 1.285321, 16.417819], [3.316106, -2.024838, 17.178892], [5.486126, 4.119281, 16.89609], [3.284969, 0.797659, 17.966389], [5.593509, -3.614961, 17.729591], [3.262795, 3.650987, 18.585653], [5.587856, -0.823725, 18.383983], [3.324867, -4.08546, 19.33572], [5.604762, 2.073628, 19.10661], [5.825122, 3.651132, 0.429064], [8.14807, 9.785796, 0.324612], [5.823293, 6.573858, 1.163019], [8.206151, 2.064539, 1.013416], [5.763006, 9.37395, 1.905012], [8.128793, 4.932829, 1.57174], [5.937757, 1.625218, 2.663923], [8.089203, 7.729506, 2.385642], [5.793567, 4.493532, 3.128646], [8.049072, 0.023947, 3.132586], [5.690978, 7.236819, 4.035039], [8.443526, 2.83498, 3.727164], [5.548548, -0.427885, 4.64896], [7.771673, 5.694003, 4.426248], [4.60137, 2.651257, 14.122874], [7.791275, -2.627029, 14.425721], [4.126135, 5.319014, 13.453541], [6.580397, 0.835019, 13.707825], [4.859072, -2.398719, 12.80825], [6.718452, 3.753565, 12.999141], [4.460185, 0.420537, 12.150483], [6.785288, 6.510025, 12.138411], [4.474293, 3.323436, 11.378495], [6.984561, -1.227293, 11.763515], [4.476435, 6.090811, 10.542118], [6.79608, 1.671995, 11.006395], [4.59975, -1.657848, 10.111165], [6.861348, 4.446951, 10.146482], [4.506112, 1.243718, 9.386102], [6.769689, 7.345016, 9.422906], [4.585605, 4.024288, 8.525369], [6.896616, -0.400066, 9.004285], [4.38488, 6.921072, 7.767751], [6.881705, 2.367226, 8.152436], [4.586745, -0.804875, 7.423474], [6.919585, 5.284926, 7.378264], [4.63885, 1.923055, 6.451271], [6.517342, 8.113457, 6.7419], [4.821019, 4.87169, 5.82337], [7.20332, 0.379544, 6.11742], [3.543927, 8.387205, 5.096533], [6.802059, 3.063036, 5.427013]]}, "relaxed_by_dft_angstrom": {"symbols": ["Ti", "Ti", "Ti", "Ti", "Bi", "Ti", "Ti", "Ti", "Ti", "Ti", "Ti", "Ti", "Ti", "Ti", "Ti", "Ti", "Ti", "Ti", "Ti", "Ti", "Ti", "Ti", "Ti", "Ti", "Ti", "Ti", "Ti", "Ti", "Ti", "Ti", "Ti", "Ti", "Ti", "Ti", "Ti", "Ti", "Ti", "Ti", "Ti", "Ti", "Ti", "Ti", "Ti", "Ti", "Ti", "Ti", "Ti", "Ti", "Ti", "Ti", "Ti", "Ti", "Ti", "Ti", "Ti", "Ti", "Ti", "Ti", "Ti", "Ti", "Ti", "Ti", "Ti", "Ti", "Ti", "Ti", "Ti", "Ti", "Ti", "Ti", "Ti", "Ti", "Ti", "Ti", "Ti", "Ti", "Ti", "Ti", "Ti", "Ti", "Ti", "Ti", "Ti", "Ti", "Ti", "Ti", "Ti", "Ti", "Ti", "Ti", "Ti", "Ti", "Ti", "Ti", "Ti", "Ti", "Ti", "Ti", "Ti", "Ti", "Ti", "Ti", "Ti", "Ti", "Ti", "Ti", "Ti", "Ti", "Ti", "Ti", "Ti", "Ti"], "cell": [[9.2738, 0.0, 0.0], [0.0, 10.582654, 0.0], [2.086605, -4.938572, 19.524311]], "positions": [[8.270831, 0.023395, 15.141559], [10.546007, 6.096449, 14.882833], [7.679614, 2.827894, 15.793506], [10.382111, -1.506195, 15.513531], [8.004221, 5.720982, 16.420859], [10.260039, 1.231679, 16.404135], [7.932041, -1.982168, 17.18658], [10.220139, 4.075443, 17.008357], [7.920437, 0.801443, 17.984008], [10.361687, -3.658988, 17.720918], [7.876898, 3.660785, 18.630419], [10.237831, -0.871034, 18.363241], [7.983911, -4.108248, 19.366645], [10.251076, 2.048308, 19.111346], [1.189059, 3.65569, 0.44567], [3.457237, 9.802723, 0.322509], [1.196079, 6.579856, 1.173869], [3.577912, 2.061854, 1.005771], [1.130292, 9.367294, 1.952646], [3.498342, 4.939615, 1.565013], [1.307172, 1.62249, 2.669883], [3.460437, 7.737901, 2.385157], [1.157608, 4.497054, 3.127743], [3.414135, 0.03466, 3.138142], [1.055701, 7.231843, 4.048876], [3.8013, 2.842286, 3.715694], [0.908352, -0.415073, 4.661011], [3.132796, 5.695959, 4.424995], [9.220167, 2.579623, 14.070117], [3.173397, -2.652198, 14.4206], [8.709812, 5.31129, 13.481277], [1.939911, 0.822155, 13.698501], [9.497206, -2.448146, 12.828448], [2.094284, 3.770481, 13.078829], [9.086651, 0.370517, 12.155456], [2.149514, 6.481654, 12.117608], [9.143825, 3.31941, 11.361321], [2.327548, -1.233608, 11.742284], [9.103332, 6.074951, 10.547341], [2.137643, 1.66057, 11.008774], [9.21709, -1.673751, 10.111594], [2.236128, 4.447483, 10.134446], [9.137877, 1.231948, 9.379847], [2.129093, 7.343005, 9.427219], [9.218943, 4.028014, 8.52585], [2.246134, -0.401623, 9.000451], [9.023475, 6.920938, 7.768971], [2.23733, 2.37132, 8.152939], [9.209722, -0.801439, 7.419534], [2.283803, 5.287258, 7.376337], [9.275575, 1.927028, 6.447881], [1.887701, 8.117623, 6.752161], [9.449554, 4.869811, 5.827078], [2.565834, 0.385896, 6.114564], [8.182393, 8.388324, 5.09567], [2.161179, 3.065519, 5.42381], [3.61384, 0.053961, 15.152428], [5.722108, 6.360236, 14.917765], [2.981449, 2.896618, 15.840967], [5.702912, -1.430309, 15.505987], [3.364336, 5.690801, 16.471178], [5.617012, 1.284995, 16.414625], [3.330971, -2.048604, 17.178354], [5.4792, 4.107016, 16.897855], [3.285714, 0.788565, 17.987383], [5.613952, -3.652217, 17.732612], [3.25801, 3.657733, 18.600132], [5.585214, -0.827001, 18.387528], [3.328734, -4.093812, 19.338824], [5.605275, 2.068916, 19.109887], [5.826838, 3.659618, 0.440114], [8.143048, 9.778717, 0.33893], [5.826864, 6.574091, 1.171959], [8.221524, 2.057556, 1.011585], [5.760315, 9.372557, 1.937562], [8.138959, 4.931695, 1.556555], [5.947017, 1.63577, 2.677574], [8.096521, 7.726841, 2.387796], [5.798242, 4.500374, 3.124495], [8.051043, 0.031152, 3.137416], [5.690337, 7.237773, 4.04572], [8.442612, 2.839067, 3.719779], [5.54233, -0.415068, 4.656308], [7.770482, 5.69611, 4.42368], [4.601165, 2.645815, 14.122629], [7.779848, -2.603677, 14.404212], [4.153387, 5.329251, 13.442339], [6.573235, 0.840205, 13.701794], [4.845733, -2.391676, 12.805954], [6.744409, 3.758246, 13.016279], [4.442567, 0.413737, 12.150754], [6.786111, 6.516259, 12.129547], [4.481944, 3.320986, 11.389202], [6.975656, -1.230553, 11.765548], [4.472309, 6.086797, 10.533127], [6.787064, 1.673702, 11.002151], [4.582699, -1.660499, 10.108805], [6.860565, 4.443078, 10.153777], [4.494743, 1.248232, 9.3858], [6.770364, 7.343941, 9.426517], [4.587959, 4.025172, 8.519615], [6.882586, -0.397736, 9.00695], [4.385745, 6.92621, 7.769795], [6.878766, 2.36396, 8.151675], [4.577782, -0.793639, 7.418127], [6.917583, 5.291787, 7.378211], [4.637332, 1.931218, 6.445632], [6.523801, 8.120405, 6.751376], [4.815182, 4.878046, 5.82236], [7.202794, 0.385588, 6.110812], [3.544746, 8.389058, 5.097648], [6.799169, 3.069477, 5.427739]]}}, {"cell": "Σ13(31-40) tilt boundary with one Bi", "site": "in place of one Ti, 0.1 Å from site 14, 12 neighbours at 2.78–3.14 Å and the next at 4.11", "energy_from_the_grain_eV": -0.006, "k_mesh": [4, 3, 2], "energy_eV": -290385.81602099905, "stress_GPa": [[-3.493, -0.1363, -0.1467], [-0.1363, -0.8027, -0.0402], [-0.1467, -0.0402, -1.4584]], "total_site_moment_bohr_magnetons": 0.0, "start_made_by": "relaxation in the learned potential PET-MAD", "start_angstrom": {"symbols": ["Ti", "Ti", "Ti", "Ti", "Ti", "Ti", "Ti", "Ti", "Ti", "Ti", "Ti", "Ti", "Ti", "Ti", "Ti", "Ti", "Ti", "Ti", "Ti", "Ti", "Ti", "Ti", "Ti", "Ti", "Ti", "Ti", "Ti", "Ti", "Ti", "Ti", "Ti", "Ti", "Ti", "Bi", "Ti", "Ti", "Ti", "Ti", "Ti", "Ti", "Ti", "Ti", "Ti", "Ti", "Ti", "Ti", "Ti", "Ti", "Ti", "Ti", "Ti", "Ti", "Ti", "Ti", "Ti", "Ti", "Ti", "Ti", "Ti", "Ti", "Ti", "Ti", "Ti", "Ti", "Ti", "Ti", "Ti", "Ti", "Ti", "Ti", "Ti", "Ti", "Ti", "Ti", "Ti", "Ti", "Ti", "Ti", "Ti", "Ti", "Ti", "Ti", "Ti", "Ti", "Ti", "Ti", "Ti", "Ti", "Ti", "Ti", "Ti", "Ti", "Ti", "Ti", "Ti", "Ti", "Ti", "Ti", "Ti", "Ti", "Ti", "Ti", "Ti", "Ti", "Ti", "Ti", "Ti", "Ti", "Ti", "Ti", "Ti", "Ti"], "cell": [[9.2738, 0.0, 0.0], [0.0, 10.582654, 0.0], [2.086605, -4.938572, 19.524311]], "positions": [[8.263348, -0.045993, 15.144047], [10.55798, 6.107935, 14.949458], [7.611452, 2.90517, 15.841993], [10.354401, -1.588242, 15.560841], [8.041594, 5.719497, 16.487658], [10.217243, 1.182315, 16.406878], [7.960934, -2.042123, 17.220728], [10.087124, 4.087584, 16.991006], [7.903555, 0.786154, 17.989246], [10.315738, -3.665155, 17.708459], [7.81834, 3.673153, 18.575722], [10.222124, -0.861558, 18.413095], [7.967415, -4.074131, 19.334806], [10.214636, 2.061953, 19.085802], [1.177749, 3.687549, 0.47542], [3.44897, 9.810508, 0.261561], [1.165863, 6.593758, 1.16179], [3.563815, 2.069547, 1.008305], [1.111209, 9.404684, 1.909742], [3.481567, 4.955491, 1.57949], [1.302827, 1.654396, 2.686619], [3.439462, 7.761319, 2.352967], [1.146817, 4.526504, 3.142153], [3.405562, 0.048162, 3.108675], [1.046787, 7.271068, 4.021426], [3.795544, 2.860198, 3.723442], [0.903274, -0.39456, 4.646247], [3.130145, 5.731231, 4.422822], [9.08923, 2.418275, 14.006357], [3.203528, -2.685373, 14.42383], [8.820589, 5.27556, 13.489185], [1.902414, 0.737683, 13.740204], [9.554279, -2.482715, 12.834655], [2.117222, 3.698901, 13.082607], [9.078753, 0.320549, 12.172281], [2.204604, 6.482419, 12.103541], [9.080706, 3.357955, 11.316705], [2.361776, -1.25267, 11.765603], [9.09429, 6.124753, 10.489999], [2.146653, 1.591237, 11.00633], [9.257157, -1.658375, 10.10739], [2.245848, 4.472535, 10.114397], [9.137681, 1.252819, 9.392387], [2.140319, 7.337353, 9.407434], [9.229796, 4.057505, 8.514116], [2.255999, -0.382065, 8.987163], [9.015603, 6.963022, 7.743661], [2.23812, 2.38125, 8.183221], [9.207479, -0.77882, 7.418242], [2.280834, 5.297454, 7.375436], [9.274364, 1.948776, 6.459], [1.879929, 8.142326, 6.726155], [9.449672, 4.905009, 5.8175], [2.568359, 0.413544, 6.104511], [8.176119, 8.424432, 5.083487], [2.158913, 3.094796, 5.440877], [3.643929, 0.016016, 15.127912], [5.938437, 6.096805, 14.936951], [2.925654, 2.873845, 15.865611], [5.704112, -1.589837, 15.570483], [3.415668, 5.745411, 16.501151], [5.595444, 1.201658, 16.412356], [3.322833, -2.030217, 17.215871], [5.438338, 4.051669, 16.866327], [3.264924, 0.795326, 17.972314], [5.678242, -3.683108, 17.703429], [3.200809, 3.683415, 18.588986], [5.587098, -0.865891, 18.405711], [3.325978, -4.065559, 19.332995], [5.571146, 2.046797, 19.086742], [5.813504, 3.681324, 0.475803], [8.081142, 9.802826, 0.275172], [5.803283, 6.598148, 1.16033], [8.201243, 2.074511, 1.019766], [5.744544, 9.401107, 1.908579], [8.115314, 4.957741, 1.579494], [5.940048, 1.654512, 2.686553], [8.079307, 7.759185, 2.360989], [5.786645, 4.526647, 3.14186], [8.041189, 0.047406, 3.11554], [5.682335, 7.274325, 4.014736], [8.432108, 2.858845, 3.72925], [5.537372, -0.390351, 4.647847], [7.764124, 5.729751, 4.42822], [4.617755, 2.601375, 14.110053], [7.863195, -2.715454, 14.454493], [4.288065, 5.383328, 13.423672], [6.55894, 0.747738, 13.751278], [4.912129, -2.420578, 12.81763], [6.75543, 3.748476, 13.085482], [4.481635, 0.37672, 12.16538], [6.816004, 6.456105, 12.143617], [4.544541, 3.364003, 11.333791], [7.001586, -1.282276, 11.755607], [4.509978, 6.127687, 10.51196], [6.796886, 1.66437, 11.066777], [4.590864, -1.640757, 10.108448], [6.862271, 4.451089, 10.131042], [4.508194, 1.267756, 9.404259], [6.779777, 7.388954, 9.4098], [4.587374, 4.057187, 8.507319], [6.895712, -0.381039, 9.031571], [4.379792, 6.959243, 7.747256], [6.877256, 2.381119, 8.183487], [4.596192, -0.766782, 7.418151], [6.917889, 5.31561, 7.387402], [4.632528, 1.958835, 6.46054], [6.512318, 8.145872, 6.723093], [4.822279, 4.915015, 5.81275], [7.198782, 0.415911, 6.112078], [3.54182, 8.425248, 5.08311], [6.798793, 3.102877, 5.449527]]}, "relaxed_by_dft_angstrom": {"symbols": ["Ti", "Ti", "Ti", "Ti", "Ti", "Ti", "Ti", "Ti", "Ti", "Ti", "Ti", "Ti", "Ti", "Ti", "Ti", "Ti", "Ti", "Ti", "Ti", "Ti", "Ti", "Ti", "Ti", "Ti", "Ti", "Ti", "Ti", "Ti", "Ti", "Ti", "Ti", "Ti", "Ti", "Bi", "Ti", "Ti", "Ti", "Ti", "Ti", "Ti", "Ti", "Ti", "Ti", "Ti", "Ti", "Ti", "Ti", "Ti", "Ti", "Ti", "Ti", "Ti", "Ti", "Ti", "Ti", "Ti", "Ti", "Ti", "Ti", "Ti", "Ti", "Ti", "Ti", "Ti", "Ti", "Ti", "Ti", "Ti", "Ti", "Ti", "Ti", "Ti", "Ti", "Ti", "Ti", "Ti", "Ti", "Ti", "Ti", "Ti", "Ti", "Ti", "Ti", "Ti", "Ti", "Ti", "Ti", "Ti", "Ti", "Ti", "Ti", "Ti", "Ti", "Ti", "Ti", "Ti", "Ti", "Ti", "Ti", "Ti", "Ti", "Ti", "Ti", "Ti", "Ti", "Ti", "Ti", "Ti", "Ti", "Ti", "Ti", "Ti"], "cell": [[9.2738, 0.0, 0.0], [0.0, 10.582654, 0.0], [2.086605, -4.938572, 19.524311]], "positions": [[8.242345, -0.052636, 15.158172], [10.566811, 6.114313, 14.93893], [7.621034, 2.881422, 15.856719], [10.358824, -1.572245, 15.53015], [8.010159, 5.697496, 16.491662], [10.240993, 1.168229, 16.412535], [7.960141, -2.025849, 17.221972], [10.105215, 4.08366, 16.966923], [7.906943, 0.780692, 18.012375], [10.286891, -3.662343, 17.713652], [7.828017, 3.670495, 18.570004], [10.231747, -0.857128, 18.410759], [7.957567, -4.071736, 19.341618], [10.222737, 2.059432, 19.093791], [1.1804, 3.679469, 0.478762], [3.452808, 9.811427, 0.26018], [1.174253, 6.586657, 1.164741], [3.561842, 2.064203, 1.010843], [1.11852, 9.406685, 1.909143], [3.490488, 4.949467, 1.57986], [1.301703, 1.65222, 2.690149], [3.437158, 7.752752, 2.362712], [1.1533, 4.529217, 3.138365], [3.407277, 0.047414, 3.11588], [1.046388, 7.270263, 4.034968], [3.790206, 2.861885, 3.721099], [0.899081, -0.394877, 4.651321], [3.127074, 5.73148, 4.42943], [9.112954, 2.373782, 13.986965], [3.199184, -2.675541, 14.413096], [8.782784, 5.271521, 13.590336], [1.922069, 0.721803, 13.721671], [9.542363, -2.502069, 12.816629], [2.095074, 3.715031, 13.0748], [9.079622, 0.28789, 12.170155], [2.167259, 6.472203, 12.071286], [9.060558, 3.448571, 11.328951], [2.387055, -1.2844, 11.7693], [9.100021, 6.106828, 10.456102], [2.106685, 1.583864, 11.011203], [9.251282, -1.66645, 10.102536], [2.257951, 4.464999, 10.104757], [9.13583, 1.261036, 9.380249], [2.138283, 7.348663, 9.386643], [9.231419, 4.053965, 8.510575], [2.253859, -0.384781, 9.003144], [9.013585, 6.973201, 7.716345], [2.252853, 2.370195, 8.173118], [9.211498, -0.768787, 7.42535], [2.283138, 5.301263, 7.371463], [9.281209, 1.959461, 6.453519], [1.892018, 8.145625, 6.734607], [9.45855, 4.906129, 5.811087], [2.571963, 0.413663, 6.101974], [8.175212, 8.427517, 5.086344], [2.167705, 3.097524, 5.443815], [3.64296, 0.03287, 15.125579], [5.882379, 6.124696, 14.936992], [2.843774, 2.889141, 15.801084], [5.698215, -1.56888, 15.595987], [3.368074, 5.73249, 16.501829], [5.614547, 1.214088, 16.438507], [3.308335, -2.032631, 17.207942], [5.429474, 4.049618, 16.864654], [3.277982, 0.788986, 17.982054], [5.662243, -3.679272, 17.694755], [3.219, 3.664624, 18.601259], [5.58603, -0.874851, 18.410737], [3.311735, -4.070333, 19.328697], [5.58841, 2.044206, 19.110122], [5.819796, 3.67676, 0.479738], [8.087221, 9.802651, 0.278815], [5.816728, 6.604538, 1.173987], [8.202993, 2.072288, 1.019372], [5.740256, 9.395404, 1.912], [8.122293, 4.955729, 1.57938], [5.938359, 1.652362, 2.689346], [8.090093, 7.762798, 2.36596], [5.793476, 4.525172, 3.143589], [8.042295, 0.043862, 3.108854], [5.683298, 7.270402, 4.02037], [8.428749, 2.857655, 3.727323], [5.537537, -0.389189, 4.653234], [7.762273, 5.730111, 4.430861], [4.647739, 2.655177, 14.178018], [7.8439, -2.722875, 14.473632], [4.289691, 5.392784, 13.34238], [6.549245, 0.764938, 13.747378], [4.942901, -2.415932, 12.832369], [6.758136, 3.752366, 13.143567], [4.492588, 0.38157, 12.14907], [6.846224, 6.441304, 12.124697], [4.546687, 3.336939, 11.353972], [7.010227, -1.289577, 11.757443], [4.502146, 6.130848, 10.507393], [6.811365, 1.685335, 11.061115], [4.601261, -1.647634, 10.092996], [6.841576, 4.469317, 10.116338], [4.511769, 1.270595, 9.417513], [6.786642, 7.38811, 9.404535], [4.597836, 4.052857, 8.490676], [6.900061, -0.375307, 9.036501], [4.390177, 6.953174, 7.74225], [6.883107, 2.377212, 8.171802], [4.589478, -0.755164, 7.428463], [6.922858, 5.317017, 7.375302], [4.640919, 1.95136, 6.444322], [6.509616, 8.151202, 6.726495], [4.823569, 4.912423, 5.811053], [7.212147, 0.417112, 6.109396], [3.544874, 8.430987, 5.084325], [6.801295, 3.098282, 5.448461]]}}, {"cell": "Σ13(31-40) tilt boundary with one Bi", "site": "in place of one Ti, 0.1 Å from site 16, 12 neighbours at 2.81–3.05 Å and the next at 4.08", "energy_from_the_grain_eV": 0.019, "k_mesh": [4, 3, 2], "energy_eV": -290385.792973082, "stress_GPa": [[-3.6064, -0.1576, -0.26], [-0.1576, -0.6794, 0.0153], [-0.26, 0.0153, -1.4234]], "total_site_moment_bohr_magnetons": 0.0, "start_made_by": "relaxation in the learned potential PET-MAD", "start_angstrom": {"symbols": ["Ti", "Ti", "Ti", "Ti", "Ti", "Ti", "Ti", "Ti", "Ti", "Ti", "Ti", "Ti", "Ti", "Ti", "Ti", "Ti", "Ti", "Ti", "Ti", "Ti", "Ti", "Ti", "Ti", "Ti", "Ti", "Ti", "Ti", "Ti", "Ti", "Ti", "Ti", "Ti", "Ti", "Ti", "Bi", "Ti", "Ti", "Ti", "Ti", "Ti", "Ti", "Ti", "Ti", "Ti", "Ti", "Ti", "Ti", "Ti", "Ti", "Ti", "Ti", "Ti", "Ti", "Ti", "Ti", "Ti", "Ti", "Ti", "Ti", "Ti", "Ti", "Ti", "Ti", "Ti", "Ti", "Ti", "Ti", "Ti", "Ti", "Ti", "Ti", "Ti", "Ti", "Ti", "Ti", "Ti", "Ti", "Ti", "Ti", "Ti", "Ti", "Ti", "Ti", "Ti", "Ti", "Ti", "Ti", "Ti", "Ti", "Ti", "Ti", "Ti", "Ti", "Ti", "Ti", "Ti", "Ti", "Ti", "Ti", "Ti", "Ti", "Ti", "Ti", "Ti", "Ti", "Ti", "Ti", "Ti", "Ti", "Ti", "Ti", "Ti"], "cell": [[9.2738, 0.0, 0.0], [0.0, 10.582654, 0.0], [2.086605, -4.938572, 19.524311]], "positions": [[8.353931, -0.018735, 15.119743], [10.479412, 6.133041, 14.92948], [7.616759, 2.835507, 15.829441], [10.377704, -1.568234, 15.647144], [7.998285, 5.651045, 16.461245], [10.272389, 1.219233, 16.422825], [7.956159, -2.049977, 17.230924], [10.110152, 4.082098, 16.911895], [7.934631, 0.749193, 17.97383], [10.292961, -3.677829, 17.685498], [7.845099, 3.632186, 18.569955], [10.233252, -0.879331, 18.421879], [7.95517, -4.10858, 19.324029], [10.230082, 2.036172, 19.10021], [1.184648, 3.658609, 0.478426], [3.45447, 9.780258, 0.254374], [1.177866, 6.56742, 1.157828], [3.562104, 2.042583, 0.997975], [1.109624, 9.377257, 1.890015], [3.485075, 4.929884, 1.58967], [1.299232, 1.627079, 2.673505], [3.442528, 7.733016, 2.357123], [1.143512, 4.503505, 3.148811], [3.401699, 0.01739, 3.095344], [1.041972, 7.2436, 4.018425], [3.788969, 2.8339, 3.719348], [0.893966, -0.422714, 4.628316], [3.120841, 5.701379, 4.436232], [9.298243, 2.699609, 14.165232], [3.17753, -2.661731, 14.434712], [8.827522, 5.330329, 13.442741], [2.062291, 0.975113, 13.758313], [9.464093, -2.395038, 12.880149], [2.141826, 3.843462, 13.1133], [9.111668, 0.501187, 12.177431], [2.152083, 6.569721, 12.124025], [9.149135, 3.407373, 11.392735], [2.340675, -1.181019, 11.765469], [9.119542, 6.13652, 10.539216], [2.211161, 1.718875, 10.97026], [9.230918, -1.634969, 10.075748], [2.234136, 4.492529, 10.173992], [9.138498, 1.22482, 9.340931], [2.128693, 7.378724, 9.41788], [9.217056, 4.027786, 8.566936], [2.275531, -0.383059, 8.938778], [9.008194, 6.944308, 7.772436], [2.234548, 2.389503, 8.152824], [9.217915, -0.797695, 7.413307], [2.272993, 5.292013, 7.396555], [9.272318, 1.933952, 6.461828], [1.867466, 8.116898, 6.721643], [9.4443, 4.879714, 5.845429], [2.563226, 0.391016, 6.076614], [8.175848, 8.394028, 5.083984], [2.15623, 3.079726, 5.429719], [3.700824, 0.000178, 15.126316], [5.850637, 6.119609, 14.940005], [2.986235, 2.891348, 15.847258], [5.735161, -1.545114, 15.55092], [3.365583, 5.703956, 16.456571], [5.649612, 1.178267, 16.423087], [3.34142, -2.045535, 17.213034], [5.4736, 4.070907, 16.907415], [3.289896, 0.765742, 17.978078], [5.665827, -3.692361, 17.681324], [3.20783, 3.65272, 18.574256], [5.592515, -0.876834, 18.419257], [3.320499, -4.097089, 19.311167], [5.591254, 2.030446, 19.091231], [5.820468, 3.655043, 0.480986], [8.08836, 9.785999, 0.261108], [5.813352, 6.563573, 1.158417], [8.199921, 2.043282, 1.006], [5.74705, 9.368926, 1.894365], [8.12275, 4.932993, 1.590911], [5.935865, 1.625265, 2.676834], [8.081885, 7.733595, 2.360774], [5.782677, 4.500693, 3.148315], [8.036949, 0.018106, 3.102115], [5.679847, 7.241399, 4.012316], [8.425855, 2.834852, 3.72156], [5.53028, -0.423305, 4.630169], [7.757643, 5.703298, 4.439902], [4.614743, 2.642516, 14.142944], [7.860467, -2.746674, 14.515783], [4.201391, 5.348609, 13.446322], [6.54545, 0.806697, 13.734549], [4.848536, -2.390118, 12.828801], [6.741505, 3.790612, 13.119097], [4.476588, 0.425131, 12.136447], [6.810462, 6.525176, 12.150176], [4.500327, 3.336395, 11.405743], [6.900894, -1.243314, 11.661144], [4.485435, 6.113868, 10.555032], [6.746513, 1.700503, 10.960202], [4.564797, -1.650421, 10.103517], [6.867627, 4.470782, 10.186753], [4.505712, 1.256519, 9.370305], [6.767226, 7.375723, 9.421537], [4.581991, 4.031173, 8.558361], [6.845011, -0.411117, 8.916477], [4.372158, 6.930587, 7.772739], [6.877184, 2.38376, 8.150414], [4.56281, -0.810855, 7.383181], [6.912977, 5.286284, 7.404088], [4.631487, 1.929767, 6.457218], [6.498134, 8.104635, 6.710428], [4.80976, 4.877105, 5.842825], [7.202436, 0.394116, 6.084177], [3.536315, 8.387952, 5.0799], [6.790637, 3.076485, 5.429699]]}, "relaxed_by_dft_angstrom": {"symbols": ["Ti", "Ti", "Ti", "Ti", "Ti", "Ti", "Ti", "Ti", "Ti", "Ti", "Ti", "Ti", "Ti", "Ti", "Ti", "Ti", "Ti", "Ti", "Ti", "Ti", "Ti", "Ti", "Ti", "Ti", "Ti", "Ti", "Ti", "Ti", "Ti", "Ti", "Ti", "Ti", "Ti", "Ti", "Bi", "Ti", "Ti", "Ti", "Ti", "Ti", "Ti", "Ti", "Ti", "Ti", "Ti", "Ti", "Ti", "Ti", "Ti", "Ti", "Ti", "Ti", "Ti", "Ti", "Ti", "Ti", "Ti", "Ti", "Ti", "Ti", "Ti", "Ti", "Ti", "Ti", "Ti", "Ti", "Ti", "Ti", "Ti", "Ti", "Ti", "Ti", "Ti", "Ti", "Ti", "Ti", "Ti", "Ti", "Ti", "Ti", "Ti", "Ti", "Ti", "Ti", "Ti", "Ti", "Ti", "Ti", "Ti", "Ti", "Ti", "Ti", "Ti", "Ti", "Ti", "Ti", "Ti", "Ti", "Ti", "Ti", "Ti", "Ti", "Ti", "Ti", "Ti", "Ti", "Ti", "Ti", "Ti", "Ti", "Ti", "Ti"], "cell": [[9.2738, 0.0, 0.0], [0.0, 10.582654, 0.0], [2.086605, -4.938572, 19.524311]], "positions": [[8.423591, 0.006976, 15.081697], [10.485242, 6.143041, 14.940431], [7.603084, 2.839363, 15.813682], [10.347584, -1.576694, 15.634555], [8.007544, 5.658621, 16.453033], [10.279307, 1.217437, 16.426338], [7.948677, -2.061841, 17.22463], [10.112208, 4.071625, 16.894007], [7.938886, 0.740682, 17.966518], [10.294304, -3.686681, 17.694548], [7.859876, 3.63422, 18.561554], [10.23657, -0.889563, 18.408637], [7.956708, -4.112888, 19.316915], [10.23059, 2.031191, 19.100842], [1.185129, 3.642914, 0.484028], [3.459076, 9.773906, 0.266537], [1.186335, 6.572301, 1.164188], [3.573456, 2.042264, 1.007071], [1.112046, 9.374212, 1.898547], [3.493449, 4.925829, 1.583263], [1.304529, 1.624517, 2.678948], [3.451435, 7.730164, 2.363047], [1.152056, 4.506542, 3.144484], [3.406485, 0.010697, 3.097154], [1.042883, 7.24456, 4.033301], [3.793679, 2.830459, 3.725002], [0.896303, -0.418681, 4.635554], [3.124509, 5.702958, 4.430398], [9.304802, 2.724713, 14.186014], [3.195644, -2.681316, 14.45442], [8.819715, 5.341407, 13.434347], [2.094424, 1.082184, 13.717623], [9.442614, -2.439466, 12.86195], [2.124288, 3.89091, 13.136343], [9.078233, 0.462167, 12.220704], [2.161414, 6.584229, 12.124158], [9.17546, 3.382439, 11.386313], [2.328324, -1.180462, 11.766996], [9.118261, 6.126186, 10.541202], [2.197849, 1.701525, 10.954573], [9.203322, -1.655822, 10.049914], [2.240947, 4.509652, 10.163948], [9.135543, 1.233538, 9.339937], [2.12337, 7.376711, 9.410115], [9.225749, 4.046316, 8.554386], [2.259613, -0.369408, 8.945617], [9.00966, 6.932967, 7.75127], [2.234801, 2.396123, 8.154529], [9.199346, -0.783831, 7.400986], [2.276493, 5.300216, 7.385566], [9.274888, 1.945445, 6.441822], [1.872495, 8.128962, 6.733441], [9.442035, 4.875017, 5.836687], [2.564931, 0.39955, 6.075354], [8.171198, 8.396496, 5.086121], [2.161787, 3.084648, 5.430271], [3.659617, -0.001463, 15.157334], [5.858299, 6.124259, 14.938623], [3.003852, 2.88564, 15.858865], [5.727974, -1.566729, 15.573419], [3.376756, 5.684076, 16.463097], [5.621295, 1.177576, 16.442224], [3.336404, -2.053227, 17.207163], [5.495811, 4.075677, 16.920843], [3.291757, 0.752873, 18.010288], [5.664106, -3.699042, 17.69125], [3.218715, 3.645881, 18.570764], [5.589446, -0.88746, 18.429955], [3.329442, -4.098749, 19.319394], [5.600179, 2.031131, 19.095726], [5.828495, 3.652644, 0.472338], [8.095741, 9.781071, 0.258698], [5.820364, 6.563003, 1.156692], [8.201675, 2.032716, 1.007177], [5.756554, 9.367626, 1.893139], [8.133486, 4.929901, 1.579301], [5.937467, 1.621868, 2.676088], [8.088609, 7.726661, 2.364123], [5.790755, 4.500325, 3.137504], [8.039285, 0.016674, 3.110545], [5.682259, 7.245333, 4.020707], [8.424176, 2.835435, 3.713008], [5.525557, -0.415249, 4.636441], [7.754931, 5.703014, 4.435937], [4.635066, 2.648701, 14.139906], [7.848428, -2.709944, 14.474247], [4.203762, 5.360881, 13.437464], [6.498493, 0.737425, 13.791831], [4.858951, -2.387125, 12.832566], [6.722849, 3.808548, 13.093213], [4.466369, 0.412469, 12.127065], [6.797092, 6.528409, 12.139681], [4.48002, 3.334425, 11.410524], [6.890218, -1.244219, 11.652378], [4.485809, 6.115987, 10.544956], [6.730035, 1.713413, 11.007612], [4.541763, -1.660806, 10.093307], [6.86727, 4.448451, 10.196263], [4.517407, 1.268828, 9.364562], [6.755378, 7.352887, 9.409608], [4.589528, 4.035747, 8.550291], [6.827744, -0.409162, 8.930191], [4.372958, 6.930772, 7.765225], [6.885144, 2.383611, 8.152453], [4.548705, -0.802479, 7.385722], [6.912291, 5.287167, 7.401147], [4.636153, 1.935793, 6.468783], [6.506942, 8.117806, 6.721404], [4.811229, 4.881353, 5.834615], [7.196432, 0.404164, 6.08536], [3.537088, 8.388944, 5.083106], [6.789617, 3.081767, 5.429591]]}}, {"cell": "clean (10-11) twin boundary", "k_mesh": [4, 6, 1], "energy_eV": -210366.14538684112, "stress_GPa": [[1.9174, 0.0083, -0.1148], [0.0083, -0.379, 0.297], [-0.1148, 0.297, -0.4918]], "total_site_moment_bohr_magnetons": 0.0, "start_made_by": "relaxation in the learned potential PET-MAD", "start_angstrom": {"symbols": ["Ti", "Ti", "Ti", "Ti", "Ti", "Ti", "Ti", "Ti", "Ti", "Ti", "Ti", "Ti", "Ti", "Ti", "Ti", "Ti", "Ti", "Ti", "Ti", "Ti", "Ti", "Ti", "Ti", "Ti", "Ti", "Ti", "Ti", "Ti", "Ti", "Ti", "Ti", "Ti", "Ti", "Ti", "Ti", "Ti", "Ti", "Ti", "Ti", "Ti", "Ti", "Ti", "Ti", "Ti", "Ti", "Ti", "Ti", "Ti", "Ti", "Ti", "Ti", "Ti", "Ti", "Ti", "Ti", "Ti", "Ti", "Ti", "Ti", "Ti", "Ti", "Ti", "Ti", "Ti", "Ti", "Ti", "Ti", "Ti", "Ti", "Ti", "Ti", "Ti", "Ti", "Ti", "Ti", "Ti", "Ti", "Ti", "Ti", "Ti", "Ti", "Ti", "Ti", "Ti"], "cell": [[8.8053, -0.0, 0.0], [-1.46755, 5.287906, 0.0], [-0.073378, 0.969449, 31.313173]], "positions": [[3.486124, 5.436102, 23.640529], [3.490704, 1.723911, 25.576501], [2.013436, 4.234139, 25.853377], [0.542851, 2.951038, 27.968863], [3.483304, 5.728514, 27.950425], [2.016021, 4.259084, 30.094539], [0.551189, 1.717879, 30.318815], [3.560421, 4.540173, 1.024664], [2.095589, 1.998968, 1.24894], [0.628306, 0.529538, 3.393053], [3.568759, 3.307015, 3.374616], [2.098174, 2.023913, 5.490102], [3.556006, 4.534141, 5.766978], [0.625486, 0.82195, 7.702949], [2.029194, 2.969499, 23.308551], [0.556047, 1.35005, 21.420337], [3.504996, 4.187497, 21.060325], [2.030999, 2.549173, 19.199311], [2.048123, 5.394744, 18.825165], [3.50841, 3.748591, 16.974285], [2.059592, 1.309107, 16.595718], [2.052018, 4.948945, 14.74776], [0.6032, 2.509461, 14.369194], [2.063487, 0.863308, 12.518314], [2.080611, 3.708879, 12.144168], [0.606614, 2.070555, 10.283154], [3.555563, 4.908002, 9.923141], [2.082416, 3.288553, 8.034928], [6.421224, 5.436102, 23.640529], [6.425804, 1.723911, 25.576501], [4.948536, 4.234139, 25.853377], [3.477951, 2.951038, 27.968863], [6.418404, 5.728514, 27.950425], [4.951121, 4.259084, 30.094539], [3.486289, 1.717879, 30.318815], [6.495521, 4.540173, 1.024664], [5.030689, 1.998968, 1.24894], [3.563406, 0.529538, 3.393053], [6.503859, 3.307015, 3.374616], [5.033274, 2.023913, 5.490102], [6.491106, 4.534141, 5.766978], [3.560586, 0.82195, 7.702949], [4.964294, 2.969499, 23.308551], [3.491147, 1.35005, 21.420337], [6.440096, 4.187497, 21.060325], [4.966099, 2.549173, 19.199311], [4.983223, 5.394744, 18.825165], [6.44351, 3.748591, 16.974285], [4.994692, 1.309107, 16.595718], [4.987118, 4.948945, 14.74776], [3.5383, 2.509461, 14.369194], [4.998587, 0.863308, 12.518314], [5.015711, 3.708879, 12.144168], [3.541714, 2.070555, 10.283154], [6.490663, 4.908002, 9.923141], [5.017516, 3.288553, 8.034928], [0.551024, 5.436102, 23.640529], [0.555604, 1.723911, 25.576501], [-0.921664, 4.234139, 25.853377], [6.413051, 2.951038, 27.968863], [0.548204, 5.728514, 27.950425], [-0.919079, 4.259084, 30.094539], [6.421389, 1.717879, 30.318815], [0.625321, 4.540173, 1.024664], [7.965789, 1.998968, 1.24894], [6.498506, 0.529538, 3.393053], [0.633659, 3.307015, 3.374616], [7.968374, 2.023913, 5.490102], [0.620906, 4.534141, 5.766978], [6.495686, 0.82195, 7.702949], [7.899394, 2.969499, 23.308551], [6.426247, 1.35005, 21.420337], [0.569896, 4.187497, 21.060325], [7.901199, 2.549173, 19.199311], [-0.886977, 5.394744, 18.825165], [0.57331, 3.748591, 16.974285], [7.929792, 1.309107, 16.595718], [-0.883082, 4.948945, 14.74776], [6.4734, 2.509461, 14.369194], [7.933687, 0.863308, 12.518314], [-0.854489, 3.708879, 12.144168], [6.476814, 2.070555, 10.283154], [0.620463, 4.908002, 9.923141], [-0.852684, 3.288553, 8.034928]]}, "relaxed_by_dft_angstrom": {"symbols": ["Ti", "Ti", "Ti", "Ti", "Ti", "Ti", "Ti", "Ti", "Ti", "Ti", "Ti", "Ti", "Ti", "Ti", "Ti", "Ti", "Ti", "Ti", "Ti", "Ti", "Ti", "Ti", "Ti", "Ti", "Ti", "Ti", "Ti", "Ti", "Ti", "Ti", "Ti", "Ti", "Ti", "Ti", "Ti", "Ti", "Ti", "Ti", "Ti", "Ti", "Ti", "Ti", "Ti", "Ti", "Ti", "Ti", "Ti", "Ti", "Ti", "Ti", "Ti", "Ti", "Ti", "Ti", "Ti", "Ti", "Ti", "Ti", "Ti", "Ti", "Ti", "Ti", "Ti", "Ti", "Ti", "Ti", "Ti", "Ti", "Ti", "Ti", "Ti", "Ti", "Ti", "Ti", "Ti", "Ti", "Ti", "Ti", "Ti", "Ti", "Ti", "Ti", "Ti", "Ti"], "cell": [[8.8053, 0.0, 0.0], [-1.46755, 5.287906, 0.0], [-0.073378, 0.969449, 31.313173]], "positions": [[3.495286, 5.414456, 23.63594], [3.494652, 1.707471, 25.536297], [2.023453, 4.215751, 25.852533], [0.554068, 2.956346, 27.962268], [3.489871, 5.748814, 27.931642], [2.02027, 4.261156, 30.074581], [0.552258, 1.728696, 30.354635], [3.559352, 4.529356, 0.988843], [2.09134, 1.996896, 1.268897], [0.621739, 0.509238, 3.411836], [3.557542, 3.301706, 3.381211], [2.088157, 2.042301, 5.490946], [3.552058, 4.550581, 5.807181], [0.616324, 0.843596, 7.707539], [2.031868, 2.946477, 23.2965], [0.565775, 1.336462, 21.414758], [3.506016, 4.17412, 21.056302], [2.039961, 2.541914, 19.194436], [2.046486, 5.387071, 18.822816], [3.515363, 3.746804, 16.9704], [2.055124, 1.305577, 16.597514], [2.056486, 4.952475, 14.745965], [0.596247, 2.511248, 14.373079], [2.065124, 0.870981, 12.520663], [2.071649, 3.716138, 12.149042], [0.605594, 2.083932, 10.287177], [3.545835, 4.92159, 9.92872], [2.079742, 3.311575, 8.046978], [6.430386, 5.414456, 23.63594], [6.429752, 1.707471, 25.536297], [4.958553, 4.215751, 25.852533], [3.489168, 2.956346, 27.962268], [6.424971, 5.748814, 27.931642], [4.95537, 4.261156, 30.074581], [3.487358, 1.728696, 30.354635], [6.494452, 4.529356, 0.988843], [5.02644, 1.996896, 1.268897], [3.556839, 0.509238, 3.411836], [6.492642, 3.301706, 3.381211], [5.023257, 2.042301, 5.490946], [6.487158, 4.550581, 5.807181], [3.551424, 0.843596, 7.707539], [4.966968, 2.946477, 23.2965], [3.500875, 1.336462, 21.414758], [6.441116, 4.17412, 21.056302], [4.975061, 2.541914, 19.194436], [4.981586, 5.387071, 18.822816], [6.450463, 3.746804, 16.9704], [4.990224, 1.305577, 16.597514], [4.991586, 4.952475, 14.745965], [3.531347, 2.511248, 14.373079], [5.000224, 0.870981, 12.520663], [5.006749, 3.716138, 12.149042], [3.540694, 2.083932, 10.287177], [6.480935, 4.92159, 9.92872], [5.014842, 3.311575, 8.046978], [0.560186, 5.414456, 23.63594], [0.559552, 1.707471, 25.536297], [-0.911647, 4.215751, 25.852533], [6.424268, 2.956346, 27.962268], [0.554771, 5.748814, 27.931642], [-0.91483, 4.261156, 30.074581], [6.422458, 1.728696, 30.354635], [0.624252, 4.529356, 0.988843], [7.96154, 1.996896, 1.268897], [6.491939, 0.509238, 3.411836], [0.622442, 3.301706, 3.381211], [7.958357, 2.042301, 5.490946], [0.616958, 4.550581, 5.807181], [6.486524, 0.843596, 7.707539], [7.902068, 2.946477, 23.2965], [6.435975, 1.336462, 21.414758], [0.570916, 4.17412, 21.056302], [7.910161, 2.541914, 19.194436], [-0.888614, 5.387071, 18.822816], [0.580263, 3.746804, 16.9704], [7.925324, 1.305577, 16.597514], [-0.878614, 4.952475, 14.745965], [6.466447, 2.511248, 14.373079], [7.935324, 0.870981, 12.520663], [-0.863451, 3.716138, 12.149042], [6.475794, 2.083932, 10.287177], [0.610735, 4.92159, 9.92872], [-0.855358, 3.311575, 8.046978]]}}, {"cell": "(10-11) twin boundary with one Bi", "site": "in place of one Ti, 0.1 Å from site 6, with like sites only 2.94 Å apart, 12 neighbours at 2.84–3.03 Å and the next at 4.10", "energy_from_the_grain_eV": -0.122, "k_mesh": [4, 6, 1], "energy_eV": -220273.16707119351, "stress_GPa": [[1.43, -0.0395, -0.0956], [-0.0395, -0.9304, 0.4024], [-0.0956, 0.4024, -1.1098]], "total_site_moment_bohr_magnetons": 0.0, "start_made_by": "relaxation in the learned potential PET-MAD", "start_angstrom": {"symbols": ["Ti", "Ti", "Ti", "Ti", "Ti", "Ti", "Ti", "Ti", "Ti", "Ti", "Ti", "Ti", "Ti", "Ti", "Ti", "Ti", "Ti", "Ti", "Ti", "Ti", "Ti", "Ti", "Ti", "Ti", "Ti", "Ti", "Ti", "Ti", "Ti", "Ti", "Ti", "Ti", "Ti", "Ti", "Ti", "Ti", "Ti", "Ti", "Ti", "Ti", "Ti", "Ti", "Ti", "Ti", "Ti", "Ti", "Ti", "Ti", "Ti", "Ti", "Ti", "Ti", "Ti", "Ti", "Ti", "Ti", "Ti", "Ti", "Ti", "Ti", "Ti", "Ti", "Ti", "Ti", "Ti", "Ti", "Ti", "Bi", "Ti", "Ti", "Ti", "Ti", "Ti", "Ti", "Ti", "Ti", "Ti", "Ti", "Ti", "Ti", "Ti", "Ti", "Ti", "Ti"], "cell": [[8.8053, 0.0, 0.0], [-1.46755, 5.287906, 0.0], [-0.073378, 0.969449, 31.313173]], "positions": [[3.497909, 5.425143, 23.633935], [3.496591, 1.717393, 25.528222], [2.025896, 4.225192, 25.840869], [0.55835, 2.968707, 27.936624], [3.496663, 5.756239, 27.912322], [2.029778, 4.271216, 30.053115], [0.5596, 1.744034, 30.310908], [3.567031, 4.516327, 1.012939], [2.084042, 2.010039, 1.260408], [0.64368, 0.458229, 3.33698], [3.564769, 3.267045, 3.430713], [2.135132, 1.985642, 5.531258], [3.530299, 4.443127, 5.88837], [0.664474, 0.794949, 7.735159], [2.036479, 2.957511, 23.290375], [0.568315, 1.346899, 21.42012], [3.507941, 4.185605, 21.056777], [2.041611, 2.551851, 19.203884], [2.048145, 5.399207, 18.828318], [3.516951, 3.756479, 16.988025], [2.054863, 1.318313, 16.609321], [2.056739, 4.961399, 14.772643], [0.593726, 2.524246, 14.392394], [2.063127, 0.878481, 12.559264], [2.071148, 3.726694, 12.177345], [0.604506, 2.092585, 10.314518], [3.563622, 4.934236, 9.985025], [2.099536, 3.323683, 8.142871], [6.432001, 5.42402, 23.632476], [6.435329, 1.716609, 25.525136], [4.962655, 4.223488, 25.841768], [3.490205, 2.965331, 27.95371], [6.42862, 5.757438, 27.918051], [4.957497, 4.264297, 30.059385], [3.503322, 1.742778, 30.339588], [6.503683, 4.553352, 0.944931], [5.038801, 1.986767, 1.259299], [3.554645, 0.463758, 3.39301], [6.473531, 3.321488, 3.325316], [4.978055, 1.948565, 5.522439], [6.439089, 4.458657, 5.846337], [3.550306, 0.840315, 7.746932], [4.968947, 2.957315, 23.289947], [3.503038, 1.346044, 21.417186], [6.443442, 4.186244, 21.057194], [4.977023, 2.551737, 19.204779], [4.982621, 5.399224, 18.83055], [6.452301, 3.756169, 16.988241], [4.991372, 1.318019, 16.610463], [4.996234, 4.962183, 14.770914], [3.531887, 2.524749, 14.392746], [5.005224, 0.88029, 12.561204], [5.011503, 3.728207, 12.179418], [3.544754, 2.080262, 10.345096], [6.483899, 4.948152, 9.929166], [4.988605, 3.319056, 8.101821], [0.564021, 5.423751, 23.632224], [0.562065, 1.718638, 25.519107], [-0.90841, 4.227526, 25.845491], [6.421123, 2.961908, 27.946679], [0.564548, 5.761124, 27.917957], [-0.910834, 4.271521, 30.028907], [6.416375, 1.730976, 30.333755], [0.625267, 4.549177, 0.945541], [7.973136, 2.02733, 1.213121], [6.491964, 0.45682, 3.328568], [0.637542, 3.312549, 3.315946], [7.966639, 1.988801, 5.461524], [0.686866, 4.515633, 5.856067], [6.433877, 0.8273, 7.749814], [7.90397, 2.958014, 23.291423], [6.437899, 1.346148, 21.418879], [0.573264, 4.186112, 21.056716], [7.911993, 2.551484, 19.206528], [-0.88658, 5.39906, 18.831963], [0.579917, 3.756968, 16.987322], [7.927138, 1.317197, 16.615474], [-0.882293, 4.962918, 14.767307], [6.471387, 2.521751, 14.396196], [7.933719, 0.879447, 12.537189], [-0.866179, 3.727149, 12.174606], [6.473351, 2.103639, 10.310844], [0.589394, 4.928825, 9.968789], [-0.846181, 3.327105, 8.110224]]}, "relaxed_by_dft_angstrom": {"symbols": ["Ti", "Ti", "Ti", "Ti", "Ti", "Ti", "Ti", "Ti", "Ti", "Ti", "Ti", "Ti", "Ti", "Ti", "Ti", "Ti", "Ti", "Ti", "Ti", "Ti", "Ti", "Ti", "Ti", "Ti", "Ti", "Ti", "Ti", "Ti", "Ti", "Ti", "Ti", "Ti", "Ti", "Ti", "Ti", "Ti", "Ti", "Ti", "Ti", "Ti", "Ti", "Ti", "Ti", "Ti", "Ti", "Ti", "Ti", "Ti", "Ti", "Ti", "Ti", "Ti", "Ti", "Ti", "Ti", "Ti", "Ti", "Ti", "Ti", "Ti", "Ti", "Ti", "Ti", "Ti", "Ti", "Ti", "Ti", "Bi", "Ti", "Ti", "Ti", "Ti", "Ti", "Ti", "Ti", "Ti", "Ti", "Ti", "Ti", "Ti", "Ti", "Ti", "Ti", "Ti"], "cell": [[8.8053, 0.0, 0.0], [-1.46755, 5.287906, 0.0], [-0.073378, 0.969449, 31.313173]], "positions": [[3.502383, 5.419903, 23.635022], [3.501434, 1.716687, 25.52615], [2.030428, 4.223172, 25.840935], [0.564958, 2.971108, 27.937904], [3.49633, 5.75916, 27.911014], [2.030177, 4.283782, 30.048944], [0.558185, 1.753938, 30.317034], [3.561539, 4.539373, 0.99186], [2.093349, 2.041867, 1.240945], [0.629818, 0.475592, 3.264319], [3.566253, 3.296568, 3.434931], [2.127564, 1.959793, 5.54825], [3.514805, 4.431072, 5.906219], [0.660399, 0.775689, 7.746654], [2.039902, 2.952448, 23.290969], [0.571995, 1.339328, 21.421376], [3.511835, 4.180282, 21.058118], [2.045212, 2.546328, 19.206666], [2.049771, 5.393665, 18.832821], [3.517913, 3.75435, 16.990384], [2.056801, 1.31485, 16.613736], [2.057742, 4.959335, 14.772407], [0.590689, 2.525081, 14.399261], [2.055473, 0.881906, 12.557317], [2.067787, 3.731444, 12.176084], [0.60486, 2.093601, 10.307913], [3.551161, 4.92089, 9.991041], [2.095438, 3.298099, 8.140935], [6.436433, 5.41906, 23.634094], [6.43749, 1.718524, 25.524542], [4.966522, 4.224608, 25.841341], [3.497738, 2.969478, 27.946008], [6.428933, 5.763679, 27.918582], [4.957934, 4.281479, 30.051645], [3.501688, 1.75488, 30.331871], [6.498531, 4.560803, 0.934499], [5.029158, 2.017077, 1.235703], [3.554853, 0.498114, 3.366838], [6.465655, 3.331883, 3.333605], [4.995045, 1.926802, 5.534304], [6.396897, 4.437826, 5.813231], [3.55029, 0.827016, 7.776737], [4.972902, 2.95284, 23.291404], [3.507119, 1.339835, 21.419187], [6.446614, 4.179456, 21.058674], [4.980326, 2.545934, 19.206784], [4.98595, 5.393558, 18.832495], [6.455222, 3.752191, 16.990088], [4.990384, 1.315591, 16.613151], [4.993199, 4.961151, 14.775416], [3.529457, 2.520921, 14.398037], [5.002922, 0.885053, 12.559025], [5.003912, 3.730082, 12.182413], [3.541454, 2.076204, 10.344427], [6.482888, 4.942044, 9.957568], [4.983584, 3.304874, 8.108495], [0.568865, 5.418907, 23.634128], [0.566387, 1.71715, 25.52101], [-0.904221, 4.224719, 25.84703], [6.427436, 2.968993, 27.943666], [0.564579, 5.763715, 27.918055], [-0.905122, 4.286481, 30.02916], [6.4182, 1.750075, 30.330586], [0.635239, 4.570574, 0.949498], [7.973994, 2.03953, 1.19749], [6.481934, 0.480054, 3.27546], [0.644065, 3.331202, 3.335323], [7.969215, 1.962372, 5.456999], [0.705836, 4.496047, 5.877319], [6.43957, 0.823166, 7.773718], [7.908597, 2.953374, 23.292819], [6.442747, 1.339549, 21.419865], [0.576777, 4.179415, 21.058455], [7.915231, 2.546832, 19.208001], [-0.885099, 5.394285, 18.8335], [0.582333, 3.753486, 16.991117], [7.926739, 1.313254, 16.617967], [-0.880128, 4.96394, 14.770301], [6.469758, 2.523015, 14.397331], [7.935471, 0.878967, 12.55019], [-0.865228, 3.722016, 12.177462], [6.461161, 2.105104, 10.320744], [0.593691, 4.92354, 9.977838], [-0.860835, 3.303819, 8.113563]]}}, {"cell": "(10-11) twin boundary with one Bi", "site": "in place of one Ti, 0.0 Å from site 8, with like sites only 2.87 Å apart, 12 neighbours at 2.90–2.99 Å and the next at 4.12", "energy_from_the_grain_eV": 0.006, "k_mesh": [4, 6, 1], "energy_eV": -220273.043941728, "stress_GPa": [[1.4428, -0.0217, -0.079], [-0.0217, -0.9957, 0.1273], [-0.079, 0.1273, -1.0025]], "total_site_moment_bohr_magnetons": 0.0, "start_made_by": "relaxation in the learned potential PET-MAD", "start_angstrom": {"symbols": ["Ti", "Ti", "Ti", "Ti", "Ti", "Ti", "Ti", "Ti", "Ti", "Ti", "Ti", "Ti", "Ti", "Ti", "Ti", "Ti", "Ti", "Ti", "Ti", "Ti", "Ti", "Ti", "Ti", "Ti", "Ti", "Ti", "Ti", "Ti", "Ti", "Ti", "Ti", "Ti", "Ti", "Ti", "Ti", "Ti", "Ti", "Ti", "Ti", "Ti", "Ti", "Ti", "Ti", "Ti", "Ti", "Ti", "Ti", "Ti", "Ti", "Ti", "Bi", "Ti", "Ti", "Ti", "Ti", "Ti", "Ti", "Ti", "Ti", "Ti", "Ti", "Ti", "Ti", "Ti", "Ti", "Ti", "Ti", "Ti", "Ti", "Ti", "Ti", "Ti", "Ti", "Ti", "Ti", "Ti", "Ti", "Ti", "Ti", "Ti", "Ti", "Ti", "Ti", "Ti"], "cell": [[8.8053, 0.0, 0.0], [-1.46755, 5.287906, 0.0], [-0.073378, 0.969449, 31.313173]], "positions": [[3.496672, 5.439732, 23.651975], [3.499232, 1.722959, 25.553709], [2.028063, 4.232759, 25.865606], [0.555359, 2.963828, 27.968293], [3.496816, 5.757033, 27.942125], [2.024574, 4.262988, 30.076452], [0.555933, 1.730943, 30.358333], [3.562245, 4.525807, 0.986414], [2.09487, 1.99339, 1.269682], [0.623952, 0.5009, 3.399207], [3.556116, 3.294591, 3.374351], [2.083324, 2.024031, 5.475359], [3.554249, 4.532838, 5.79507], [0.617474, 0.821274, 7.697748], [2.041408, 2.970104, 23.317841], [0.575617, 1.367312, 21.449213], [3.508662, 4.205727, 21.076792], [2.041682, 2.591882, 19.21206], [2.052896, 5.44194, 18.81905], [3.527616, 3.795565, 17.028862], [1.996625, 1.315706, 16.638927], [2.023192, 4.934895, 14.774267], [0.544037, 2.461193, 14.404887], [2.049128, 0.806126, 12.4805], [2.071382, 3.733323, 12.105063], [0.612015, 2.057689, 10.276666], [3.54327, 4.884119, 9.913316], [2.075247, 3.287436, 8.018522], [6.434536, 5.437483, 23.657117], [6.434157, 1.724244, 25.548435], [4.961231, 4.232473, 25.864252], [3.489961, 2.965318, 27.969433], [6.431045, 5.757544, 27.940191], [4.959883, 4.262823, 30.076812], [3.491363, 1.731533, 30.358282], [6.497548, 4.525636, 0.987021], [5.02845, 1.993671, 1.269374], [3.561076, 0.499301, 3.40592], [6.491866, 3.294027, 3.376754], [5.027088, 2.02587, 5.478895], [6.488189, 4.53557, 5.794344], [3.546719, 0.819269, 7.672564], [4.969222, 2.972032, 23.312244], [3.504051, 1.366413, 21.42643], [6.44717, 4.204368, 21.0814], [4.983002, 2.579639, 19.217232], [4.967057, 5.419372, 18.859902], [6.478059, 3.798723, 17.05353], [5.041902, 1.288524, 16.627787], [5.050339, 4.968287, 14.781068], [3.531865, 2.505712, 14.378477], [5.015312, 0.858911, 12.453785], [4.999453, 3.72039, 12.084049], [3.536677, 2.03404, 10.213631], [6.490642, 4.890986, 9.934409], [5.019693, 3.293708, 8.029812], [0.569283, 5.439215, 23.655147], [0.565085, 1.724119, 25.5485], [-0.906545, 4.232193, 25.866515], [6.424457, 2.96464, 27.968145], [0.561502, 5.756566, 27.942578], [-0.91118, 4.262975, 30.075118], [6.426436, 1.731132, 30.358157], [0.628394, 4.5259, 0.985166], [7.963877, 1.993965, 1.266913], [6.496746, 0.500549, 3.402003], [0.618414, 3.294271, 3.373943], [7.95917, 2.023978, 5.483139], [0.612828, 4.53396, 5.790393], [6.486477, 0.822403, 7.694963], [7.907133, 2.972609, 23.31505], [6.440092, 1.365181, 21.446503], [0.5795, 4.205923, 21.083587], [7.921109, 2.563971, 19.239456], [-0.866293, 5.423581, 18.877715], [0.563268, 3.791729, 17.014128], [7.927434, 1.332917, 16.623756], [-0.893863, 4.889598, 14.779857], [6.512968, 2.477673, 14.406844], [7.930239, 0.822687, 12.527549], [-0.865967, 3.66405, 12.171831], [6.473316, 2.057823, 10.272388], [0.598769, 4.88167, 9.92716], [-0.857381, 3.28662, 8.028017]]}, "relaxed_by_dft_angstrom": {"symbols": ["Ti", "Ti", "Ti", "Ti", "Ti", "Ti", "Ti", "Ti", "Ti", "Ti", "Ti", "Ti", "Ti", "Ti", "Ti", "Ti", "Ti", "Ti", "Ti", "Ti", "Ti", "Ti", "Ti", "Ti", "Ti", "Ti", "Ti", "Ti", "Ti", "Ti", "Ti", "Ti", "Ti", "Ti", "Ti", "Ti", "Ti", "Ti", "Ti", "Ti", "Ti", "Ti", "Ti", "Ti", "Ti", "Ti", "Ti", "Ti", "Ti", "Ti", "Bi", "Ti", "Ti", "Ti", "Ti", "Ti", "Ti", "Ti", "Ti", "Ti", "Ti", "Ti", "Ti", "Ti", "Ti", "Ti", "Ti", "Ti", "Ti", "Ti", "Ti", "Ti", "Ti", "Ti", "Ti", "Ti", "Ti", "Ti", "Ti", "Ti", "Ti", "Ti", "Ti", "Ti"], "cell": [[8.8053, 0.0, 0.0], [-1.46755, 5.287906, 0.0], [-0.073378, 0.969449, 31.313173]], "positions": [[3.500554, 5.435656, 23.654887], [3.503594, 1.721023, 25.55339], [2.031422, 4.226052, 25.869746], [0.561737, 2.961783, 27.971348], [3.495161, 5.753476, 27.942005], [2.023968, 4.262872, 30.078546], [0.554108, 1.730119, 30.356333], [3.561781, 4.528811, 0.985629], [2.092099, 1.996761, 1.264904], [0.61936, 0.506678, 3.396248], [3.556903, 3.295926, 3.370286], [2.078776, 2.029614, 5.471666], [3.552771, 4.530983, 5.793024], [0.620326, 0.81694, 7.702681], [2.044838, 2.967795, 23.316334], [0.575886, 1.364768, 21.449553], [3.51346, 4.19882, 21.079159], [2.033781, 2.599281, 19.220891], [2.050213, 5.433751, 18.838424], [3.518352, 3.792206, 17.042039], [2.008172, 1.325185, 16.64825], [1.989242, 4.9308, 14.784025], [0.561814, 2.454829, 14.393861], [2.036598, 0.805518, 12.478825], [2.076883, 3.738327, 12.103054], [0.62267, 2.054577, 10.281303], [3.554361, 4.898299, 9.878387], [2.076125, 3.297373, 8.01822], [6.438514, 5.431762, 23.657848], [6.437455, 1.723774, 25.548036], [4.964282, 4.228798, 25.869034], [3.496776, 2.962313, 27.971792], [6.429396, 5.754524, 27.942005], [4.959614, 4.262569, 30.078912], [3.488619, 1.729693, 30.355984], [6.496004, 4.528532, 0.985388], [5.025119, 1.995834, 1.265485], [3.555361, 0.504261, 3.403843], [6.494073, 3.295833, 3.371147], [5.025676, 2.028739, 5.469628], [6.488963, 4.536511, 5.790506], [3.548114, 0.829809, 7.666717], [4.96939, 2.968527, 23.317586], [3.507656, 1.357524, 21.436775], [6.448859, 4.206422, 21.0786], [4.983651, 2.581765, 19.211872], [4.972588, 5.417345, 18.870879], [6.473881, 3.790315, 17.05432], [5.037581, 1.283071, 16.630702], [5.060797, 4.97445, 14.80943], [3.537698, 2.507289, 14.371857], [5.01642, 0.853998, 12.424686], [5.006292, 3.716146, 12.090613], [3.545016, 2.049964, 10.20784], [6.498277, 4.911689, 9.9213], [5.025521, 3.298823, 8.016985], [0.569915, 5.43338, 23.660402], [0.565815, 1.723762, 25.548458], [-0.905033, 4.22859, 25.871517], [6.430333, 2.962453, 27.970474], [0.560923, 5.754032, 27.940479], [-0.910058, 4.263269, 30.076325], [6.424118, 1.730094, 30.354781], [0.62675, 4.529227, 0.987181], [7.960186, 1.996238, 1.262031], [6.492362, 0.504897, 3.400114], [0.620132, 3.296546, 3.373143], [7.959635, 2.030907, 5.476636], [0.611719, 4.535629, 5.791843], [6.485278, 0.825768, 7.686724], [7.909735, 2.96582, 23.322986], [6.439652, 1.361981, 21.447206], [0.573728, 4.202926, 21.086052], [7.918323, 2.56322, 19.233192], [-0.877327, 5.410594, 18.886398], [0.54709, 3.78687, 17.02078], [7.932162, 1.325757, 16.642891], [-0.904055, 4.890795, 14.804264], [6.500002, 2.473798, 14.402756], [7.926286, 0.814308, 12.535885], [-0.86318, 3.670677, 12.163333], [6.46956, 2.056837, 10.256015], [0.600834, 4.889987, 9.909612], [-0.856951, 3.286995, 8.033693]]}}, {"cell": "(10-11) twin boundary with one Bi", "site": "in place of one Ti, 0.0 Å from site 8, with like sites only 2.86 Å apart, 12 neighbours at 2.89–2.99 Å and the next at 4.13", "energy_from_the_grain_eV": 0.009, "k_mesh": [4, 6, 1], "energy_eV": -220273.04036775389, "stress_GPa": [[1.4338, -0.0216, -0.0897], [-0.0216, -0.9999, 0.1361], [-0.0897, 0.1361, -1.0081]], "total_site_moment_bohr_magnetons": 0.0, "start_made_by": "relaxation in the learned potential PET-MAD", "start_angstrom": {"symbols": ["Ti", "Ti", "Ti", "Ti", "Ti", "Ti", "Ti", "Ti", "Ti", "Ti", "Ti", "Ti", "Ti", "Ti", "Ti", "Ti", "Ti", "Ti", "Ti", "Ti", "Ti", "Ti", "Ti", "Ti", "Ti", "Ti", "Ti", "Ti", "Ti", "Ti", "Ti", "Ti", "Ti", "Ti", "Ti", "Ti", "Ti", "Ti", "Ti", "Ti", "Ti", "Ti", "Ti", "Ti", "Ti", "Ti", "Ti", "Ti", "Ti", "Ti", "Ti", "Ti", "Ti", "Ti", "Ti", "Ti", "Ti", "Ti", "Ti", "Ti", "Ti", "Ti", "Ti", "Ti", "Ti", "Ti", "Ti", "Ti", "Ti", "Ti", "Ti", "Bi", "Ti", "Ti", "Ti", "Ti", "Ti", "Ti", "Ti", "Ti", "Ti", "Ti", "Ti", "Ti"], "cell": [[8.8053, 0.0, 0.0], [-1.46755, 5.287906, 0.0], [-0.073378, 0.969449, 31.313173]], "positions": [[3.499249, 5.410767, 23.70788], [3.500276, 1.729845, 25.564695], [2.017148, 4.244244, 25.86052], [0.552529, 2.974106, 27.982817], [3.492794, 5.762272, 27.965867], [2.024949, 4.269992, 30.096853], [0.55672, 1.742645, 30.375362], [3.5623, 4.53734, 1.010729], [2.094626, 2.004343, 1.290634], [0.628125, 0.511684, 3.426002], [3.556325, 3.305351, 3.398041], [2.090654, 2.037571, 5.501152], [3.553963, 4.545682, 5.81608], [0.617994, 0.834978, 7.710765], [2.040245, 2.998052, 23.300191], [0.620919, 1.390955, 21.395343], [3.453353, 4.166552, 21.029473], [2.041895, 2.521755, 19.178723], [2.026567, 5.34183, 18.748722], [3.53861, 3.721512, 16.943776], [2.051399, 1.289463, 16.562313], [2.055777, 4.928259, 14.730576], [0.592512, 2.486139, 14.347903], [2.065731, 0.848594, 12.512195], [2.07297, 3.698286, 12.137337], [0.604935, 2.068312, 10.285894], [3.548571, 4.907457, 9.927161], [2.081901, 3.30051, 8.052338], [6.434705, 5.397528, 23.688718], [6.4328, 1.753276, 25.61765], [4.961984, 4.256103, 25.878546], [3.489878, 2.972636, 27.987025], [6.431442, 5.772633, 27.981261], [4.9562, 4.274944, 30.099943], [3.493148, 1.740118, 30.376746], [6.499551, 4.536808, 1.007816], [5.028399, 2.004588, 1.292488], [3.561669, 0.511388, 3.425338], [6.491855, 3.306757, 3.397805], [5.025198, 2.037612, 5.499535], [6.489216, 4.545491, 5.817536], [3.554156, 0.833888, 7.712119], [4.954515, 2.963617, 23.38055], [3.458576, 1.376959, 21.387679], [6.479017, 4.202894, 21.038568], [4.926689, 2.563913, 19.174661], [4.978024, 5.345491, 18.776361], [6.449658, 3.69819, 16.982713], [4.989201, 1.274166, 16.584546], [4.995383, 4.926718, 14.734924], [3.532826, 2.488389, 14.351666], [5.003265, 0.849269, 12.515428], [5.011163, 3.695931, 12.143141], [3.542076, 2.06774, 10.28629], [6.481806, 4.907146, 9.924578], [5.015193, 3.300785, 8.049117], [0.565711, 5.468714, 23.62712], [0.552374, 1.736074, 25.558449], [-0.901793, 4.256336, 25.866305], [6.426157, 2.982672, 28.003256], [0.560765, 5.768287, 27.966598], [-0.909068, 4.273308, 30.1014], [6.42363, 1.742877, 30.387104], [0.627838, 4.537612, 1.008576], [7.966921, 2.004681, 1.294558], [6.496239, 0.511682, 3.424604], [0.622698, 3.306521, 3.397378], [7.960397, 2.037606, 5.498858], [0.6188, 4.54549, 5.817302], [6.487577, 0.834343, 7.710298], [7.925964, 3.02025, 23.345854], [6.438454, 1.353045, 21.429598], [0.59442, 4.241825, 21.031653], [7.969846, 2.537248, 19.162584], [-0.863379, 5.346233, 18.788022], [0.564259, 3.715852, 16.92392], [7.931064, 1.261679, 16.589742], [-0.881401, 4.926429, 14.728081], [6.469341, 2.487379, 14.371342], [7.931122, 0.850718, 12.50947], [-0.866812, 3.696077, 12.138748], [6.475829, 2.068737, 10.281388], [0.611231, 4.907722, 9.924536], [-0.854331, 3.300989, 8.049134]]}, "relaxed_by_dft_angstrom": {"symbols": ["Ti", "Ti", "Ti", "Ti", "Ti", "Ti", "Ti", "Ti", "Ti", "Ti", "Ti", "Ti", "Ti", "Ti", "Ti", "Ti", "Ti", "Ti", "Ti", "Ti", "Ti", "Ti", "Ti", "Ti", "Ti", "Ti", "Ti", "Ti", "Ti", "Ti", "Ti", "Ti", "Ti", "Ti", "Ti", "Ti", "Ti", "Ti", "Ti", "Ti", "Ti", "Ti", "Ti", "Ti", "Ti", "Ti", "Ti", "Ti", "Ti", "Ti", "Ti", "Ti", "Ti", "Ti", "Ti", "Ti", "Ti", "Ti", "Ti", "Ti", "Ti", "Ti", "Ti", "Ti", "Ti", "Ti", "Ti", "Ti", "Ti", "Ti", "Ti", "Bi", "Ti", "Ti", "Ti", "Ti", "Ti", "Ti", "Ti", "Ti", "Ti", "Ti", "Ti", "Ti"], "cell": [[8.8053, 0.0, 0.0], [-1.46755, 5.287906, 0.0], [-0.073378, 0.969449, 31.313173]], "positions": [[3.497025, 5.412358, 23.700868], [3.500986, 1.737169, 25.58119], [2.015882, 4.233409, 25.865383], [0.555807, 2.982134, 27.974871], [3.483181, 5.765283, 27.983809], [2.020598, 4.269754, 30.106493], [0.553466, 1.740687, 30.374006], [3.560759, 4.538756, 1.010907], [2.090839, 2.006108, 1.291147], [0.621708, 0.51522, 3.426017], [3.559869, 3.30807, 3.396495], [2.088705, 2.042898, 5.497066], [3.551305, 4.548563, 5.816874], [0.614785, 0.840158, 7.708401], [2.046291, 3.004793, 23.292616], [0.602423, 1.39929, 21.40332], [3.439662, 4.153094, 20.997747], [2.036825, 2.522202, 19.159805], [2.028589, 5.345218, 18.751241], [3.530347, 3.716095, 16.936908], [2.054251, 1.284902, 16.570055], [2.05671, 4.920994, 14.735479], [0.592838, 2.483503, 14.351045], [2.065227, 0.853047, 12.506271], [2.070159, 3.699703, 12.139484], [0.60523, 2.071426, 10.285252], [3.545598, 4.912081, 9.92506], [2.079056, 3.306199, 8.048931], [6.438515, 5.396885, 23.695423], [6.428515, 1.731555, 25.626195], [4.953635, 4.23735, 25.9126], [3.487588, 2.97516, 27.990774], [6.430555, 5.763383, 27.975794], [4.959054, 4.270644, 30.097518], [3.489621, 1.739074, 30.383225], [6.500025, 4.54002, 1.010283], [5.027219, 2.006695, 1.289493], [3.558305, 0.516323, 3.424266], [6.494794, 3.307847, 3.395191], [5.023315, 2.043029, 5.496759], [6.486209, 4.548598, 5.815485], [3.551344, 0.83964, 7.708791], [4.9579, 2.963835, 23.41548], [3.476883, 1.373739, 21.392497], [6.51467, 4.197425, 21.033951], [4.935468, 2.563256, 19.173206], [4.98612, 5.340586, 18.766348], [6.453221, 3.702072, 16.965629], [4.989767, 1.265955, 16.591656], [4.992748, 4.927649, 14.73447], [3.53534, 2.486802, 14.353955], [5.004832, 0.849727, 12.511053], [5.007441, 3.696024, 12.142135], [3.538951, 2.072014, 10.285476], [6.479007, 4.913877, 9.924184], [5.013658, 3.306575, 8.048647], [0.562695, 5.462196, 23.634623], [0.554107, 1.746206, 25.557485], [-0.901082, 4.257361, 25.879883], [6.433541, 2.972537, 28.003498], [0.560031, 5.773483, 27.970546], [-0.910696, 4.271189, 30.100221], [6.424305, 1.737783, 30.387779], [0.626496, 4.539667, 1.009295], [7.965169, 2.006441, 1.287882], [6.493534, 0.515766, 3.421559], [0.624469, 3.307944, 3.395594], [7.957914, 2.043517, 5.497068], [0.617064, 4.547689, 5.818219], [6.485645, 0.839544, 7.707706], [7.936818, 3.01217, 23.359512], [6.43452, 1.336839, 21.433365], [0.600893, 4.241596, 21.005914], [7.9611, 2.524726, 19.157608], [-0.850815, 5.349098, 18.78546], [0.576635, 3.723625, 16.92047], [7.937412, 1.250216, 16.584506], [-0.874385, 4.924058, 14.727957], [6.466997, 2.489493, 14.36257], [7.929773, 0.851158, 12.511482], [-0.866081, 3.698683, 12.137353], [6.473908, 2.073692, 10.281118], [0.609444, 4.911896, 9.922834], [-0.85775, 3.306432, 8.049236]]}}, {"cell": "clean Σ7(0001) twist boundary", "k_mesh": [5, 5, 1], "energy_eV": -210364.32520815844, "stress_GPa": [[0.4088, 0.0046, 0.0438], [0.0046, 0.4026, -0.0083], [0.0438, -0.0083, -0.0734]], "total_site_moment_bohr_magnetons": 0.0, "start_made_by": "relaxation in the learned potential PET-MAD", "start_angstrom": {"symbols": ["Ti", "Ti", "Ti", "Ti", "Ti", "Ti", "Ti", "Ti", "Ti", "Ti", "Ti", "Ti", "Ti", "Ti", "Ti", "Ti", "Ti", "Ti", "Ti", "Ti", "Ti", "Ti", "Ti", "Ti", "Ti", "Ti", "Ti", "Ti", "Ti", "Ti", "Ti", "Ti", "Ti", "Ti", "Ti", "Ti", "Ti", "Ti", "Ti", "Ti", "Ti", "Ti", "Ti", "Ti", "Ti", "Ti", "Ti", "Ti", "Ti", "Ti", "Ti", "Ti", "Ti", "Ti", "Ti", "Ti", "Ti", "Ti", "Ti", "Ti", "Ti", "Ti", "Ti", "Ti", "Ti", "Ti", "Ti", "Ti", "Ti", "Ti", "Ti", "Ti", "Ti", "Ti", "Ti", "Ti", "Ti", "Ti", "Ti", "Ti", "Ti", "Ti", "Ti", "Ti"], "cell": [[7.33775, 2.541871, 0.0], [1.46755, 7.625613, 0.0], [-0.807153, 4.109358, 27.962689]], "positions": [[0.026623, 4.550749, 22.176398], [5.825414, 6.242931, 24.492771], [1.443164, 7.153359, 22.154396], [-0.039264, 6.23098, 24.472934], [2.839313, 9.519885, 22.172895], [1.373653, 8.772107, 24.494245], [2.772875, 4.527202, 22.146873], [2.87773, 11.276286, 24.491378], [4.385766, 6.988224, 22.151148], [2.867953, 6.221687, 24.470263], [5.801226, 9.612466, 22.259482], [4.328165, 8.735731, 24.47146], [7.204472, 12.22364, 22.175711], [5.783534, 11.327519, 24.471704], [-0.05712, 4.52746, 26.816563], [8.087363, 9.731562, 1.180415], [1.414667, 7.071048, 26.822029], [0.752149, 2.10999, 1.174958], [2.874695, 9.606024, 26.821847], [2.220345, 4.650887, 1.187647], [4.339095, 12.153985, 26.8162], [3.68633, 7.198532, 1.180938], [4.343913, 7.060491, 26.81604], [3.691148, 2.105037, 1.180778], [5.809898, 9.608135, 26.809331], [5.155548, 4.652999, 1.175131], [7.278094, 12.149033, 26.82202], [6.615577, 7.187975, 1.174949], [2.20483, 8.016091, 3.504207], [8.003621, 9.708273, 5.82058], [2.246709, 2.931503, 3.525274], [0.825771, 2.035382, 5.821267], [3.702078, 5.523291, 3.525518], [2.229017, 4.646557, 5.737496], [5.16229, 8.037336, 3.526715], [3.644477, 7.270799, 5.84583], [5.152513, 2.982736, 3.5056], [5.257368, 9.73182, 5.850105], [6.65659, 5.486916, 3.502733], [5.19093, 4.739137, 5.824083], [8.069507, 8.028043, 3.524044], [6.587079, 7.105664, 5.842582], [1.187914, 5.883676, 19.805427], [6.852117, 8.249996, 17.506863], [4.00826, 4.930708, 19.802612], [2.271343, 4.645324, 17.484077], [0.864103, 8.848567, 19.831449], [6.462654, 11.196822, 17.506618], [3.422934, 7.851151, 19.801925], [1.804136, 7.528878, 17.486944], [6.150036, 6.64869, 19.827175], [4.536603, 6.490963, 17.485551], [3.073543, 10.793614, 19.823926], [-0.062819, 2.831692, 17.508059], [5.809677, 9.610839, 19.71884], [4.107738, 9.386911, 17.505388], [1.18703, 5.976793, 15.156475], [6.843214, 8.282229, 12.840503], [3.912207, 4.888755, 15.156302], [2.230226, 4.648986, 12.827987], [8.110665, 11.428146, 15.162122], [6.428339, 11.178031, 12.840684], [3.492051, 7.798444, 15.161759], [1.814521, 7.558761, 12.834696], [6.215722, 6.700261, 15.162282], [4.538192, 6.460579, 12.835219], [1.601905, 3.080992, 15.156294], [-0.080422, 2.830876, 12.834856], [5.800017, 9.610037, 15.168991], [4.118037, 9.370268, 12.840676], [1.178126, 6.009026, 10.490115], [6.842329, 8.375347, 8.191551], [3.922505, 4.872112, 10.49159], [2.220566, 4.648183, 8.278138], [8.093062, 11.42733, 10.488919], [4.9567, 3.465408, 8.173052], [3.493641, 7.768059, 10.511427], [1.880207, 7.610332, 8.169803], [6.226108, 6.730145, 10.510034], [4.607309, 6.407872, 8.195053], [1.567589, 3.0622, 10.49036], [7.16614, 5.410455, 8.165529], [5.7589, 9.613698, 10.512901], [4.021983, 9.328314, 8.194366]]}, "relaxed_by_dft_angstrom": {"symbols": ["Ti", "Ti", "Ti", "Ti", "Ti", "Ti", "Ti", "Ti", "Ti", "Ti", "Ti", "Ti", "Ti", "Ti", "Ti", "Ti", "Ti", "Ti", "Ti", "Ti", "Ti", "Ti", "Ti", "Ti", "Ti", "Ti", "Ti", "Ti", "Ti", "Ti", "Ti", "Ti", "Ti", "Ti", "Ti", "Ti", "Ti", "Ti", "Ti", "Ti", "Ti", "Ti", "Ti", "Ti", "Ti", "Ti", "Ti", "Ti", "Ti", "Ti", "Ti", "Ti", "Ti", "Ti", "Ti", "Ti", "Ti", "Ti", "Ti", "Ti", "Ti", "Ti", "Ti", "Ti", "Ti", "Ti", "Ti", "Ti", "Ti", "Ti", "Ti", "Ti", "Ti", "Ti", "Ti", "Ti", "Ti", "Ti", "Ti", "Ti", "Ti", "Ti", "Ti", "Ti"], "cell": [[7.33775, 2.541871, 0.0], [1.46755, 7.625613, 0.0], [-0.807153, 4.109358, 27.962689]], "positions": [[0.007538, 4.531087, 22.194856], [5.830472, 6.239214, 24.503041], [1.451933, 7.139139, 22.212168], [-0.025719, 6.205534, 24.46635], [2.840224, 9.545436, 22.193443], [1.378052, 8.770845, 24.504069], [2.784829, 4.533236, 22.210653], [2.882158, 11.272352, 24.502992], [4.376082, 6.989799, 22.211891], [2.869798, 6.218972, 24.490351], [5.806058, 9.609981, 22.290383], [4.308313, 8.737464, 24.465899], [7.233891, 12.211301, 22.194242], [5.804477, 11.345759, 24.466899], [-0.050602, 4.526741, 26.825124], [8.080845, 9.732282, 1.171854], [1.408092, 7.073894, 26.839852], [0.749481, 2.105907, 1.159146], [2.868053, 9.599207, 26.83786], [2.221505, 4.652288, 1.194995], [4.342495, 12.149384, 26.834923], [3.684075, 7.195319, 1.170644], [4.346168, 7.063703, 26.826334], [3.687748, 2.109639, 1.162055], [5.808738, 9.606734, 26.801983], [5.16219, 4.659815, 1.159118], [7.280762, 12.153115, 26.837832], [6.622151, 7.185128, 1.157126], [2.199771, 8.019809, 3.493937], [8.022705, 9.727936, 5.802122], [2.225766, 2.913264, 3.530079], [0.796352, 2.047722, 5.802736], [3.72193, 5.521559, 3.531079], [2.224185, 4.649041, 5.706595], [5.160445, 8.040051, 3.506627], [3.654161, 7.269223, 5.785087], [5.148085, 2.986671, 3.493986], [5.245414, 9.725786, 5.786325], [6.652191, 5.488178, 3.492909], [5.190019, 4.713587, 5.803535], [8.055962, 8.053489, 3.530628], [6.578311, 7.119883, 5.78481], [1.196551, 5.907739, 19.784879], [6.871194, 8.244237, 17.512423], [3.976363, 4.930169, 19.78408], [2.26679, 4.645786, 17.474254], [0.855242, 8.858607, 19.767669], [6.449977, 11.221532, 17.511423], [3.433357, 7.825809, 19.783466], [1.798564, 7.526868, 17.47533], [6.159613, 6.646559, 19.766432], [4.530526, 6.489388, 17.475281], [3.060123, 10.783664, 19.766154], [-0.06554, 2.829856, 17.487971], [5.804268, 9.610326, 19.68794], [4.085717, 9.368309, 17.511972], [1.190667, 5.967999, 15.140462], [6.839576, 8.291023, 12.856516], [3.911244, 4.893536, 15.140491], [2.229669, 4.650717, 12.820639], [8.1058, 11.425136, 15.143399], [6.421177, 11.177827, 12.858508], [3.485732, 7.800195, 15.153199], [1.815423, 7.554941, 12.844989], [6.21482, 6.704081, 15.151989], [4.544511, 6.458828, 12.843779], [1.609066, 3.081195, 15.13847], [-0.075557, 2.833887, 12.853579], [5.800575, 9.608305, 15.176339], [4.118999, 9.365486, 12.856487], [1.159049, 6.014785, 10.484555], [6.833692, 8.351283, 8.212099], [3.944527, 4.890713, 10.485006], [2.225975, 4.648697, 8.309038], [8.095783, 11.429166, 10.509007], [4.970121, 3.475358, 8.230824], [3.499718, 7.769634, 10.521697], [1.87063, 7.612464, 8.230546], [6.23168, 6.732154, 10.521648], [4.596886, 6.433213, 8.213512], [1.580266, 3.03749, 10.485555], [7.175001, 5.400415, 8.229309], [5.763454, 9.613237, 10.522724], [4.05388, 9.328853, 8.212898]]}}, {"cell": "Σ7(0001) twist boundary with one Bi", "site": "in place of one Ti, 0.2 Å from site 3, with like sites only 2.95 Å apart, 12 neighbours at 2.86–3.04 Å and the next at 4.08", "energy_from_the_grain_eV": -0.536, "k_mesh": [5, 5, 1], "energy_eV": -220271.7601176009, "stress_GPa": [[-0.0022, 0.0888, 0.1758], [0.0888, -0.0541, -0.4208], [0.1758, -0.4208, -0.8047]], "total_site_moment_bohr_magnetons": 0.0, "start_made_by": "relaxation in the learned potential PET-MAD", "start_angstrom": {"symbols": ["Ti", "Ti", "Ti", "Ti", "Ti", "Ti", "Ti", "Ti", "Ti", "Ti", "Ti", "Ti", "Ti", "Ti", "Ti", "Ti", "Ti", "Ti", "Ti", "Ti", "Ti", "Ti", "Ti", "Ti", "Ti", "Ti", "Ti", "Ti", "Ti", "Ti", "Ti", "Bi", "Ti", "Ti", "Ti", "Ti", "Ti", "Ti", "Ti", "Ti", "Ti", "Ti", "Ti", "Ti", "Ti", "Ti", "Ti", "Ti", "Ti", "Ti", "Ti", "Ti", "Ti", "Ti", "Ti", "Ti", "Ti", "Ti", "Ti", "Ti", "Ti", "Ti", "Ti", "Ti", "Ti", "Ti", "Ti", "Ti", "Ti", "Ti", "Ti", "Ti", "Ti", "Ti", "Ti", "Ti", "Ti", "Ti", "Ti", "Ti", "Ti", "Ti", "Ti", "Ti"], "cell": [[7.33775, 2.541871, 0.0], [1.46755, 7.625613, 0.0], [-0.807153, 4.109358, 27.962689]], "positions": [[0.023481, 4.480125, 22.176689], [5.847, 6.192426, 24.486587], [1.481075, 7.107566, 22.200998], [0.002437, 6.149864, 24.452604], [2.862263, 9.511197, 22.193173], [1.398285, 8.718844, 24.493587], [2.812195, 4.48332, 22.236448], [2.897056, 11.220427, 24.500056], [4.389821, 6.950918, 22.188169], [2.891076, 6.170412, 24.481944], [5.830986, 9.559858, 22.2862], [4.331498, 8.686819, 24.458724], [7.23935, 12.171086, 22.205402], [5.826456, 11.286954, 24.464282], [-0.020494, 4.461301, 26.802879], [8.111358, 9.662601, 1.133026], [1.431196, 7.003727, 26.814132], [0.783287, 2.024436, 1.171977], [2.901881, 9.530435, 26.821816], [2.268124, 4.564849, 1.16981], [4.373068, 12.077258, 26.818491], [3.710874, 7.104911, 1.147581], [4.368344, 6.995878, 26.804295], [3.706071, 2.021427, 1.134882], [5.841692, 9.531369, 26.782529], [5.198599, 4.583221, 1.140745], [7.31386, 12.090421, 26.815463], [6.667876, 7.094366, 1.124935], [2.249099, 7.922398, 3.441369], [8.021154, 9.585526, 5.738279], [2.260733, 2.832743, 3.477663], [0.801852, 1.979534, 5.879008], [3.763121, 5.405407, 3.52652], [2.258535, 4.61819, 5.728373], [5.246171, 7.925256, 3.459614], [3.75973, 7.085855, 5.699853], [5.137848, 2.860369, 3.45479], [5.298835, 9.609892, 5.809757], [6.660617, 5.389366, 3.453271], [5.167567, 4.567238, 5.819719], [8.1249, 7.992742, 3.463255], [6.62752, 7.101459, 5.756843], [1.173922, 5.936634, 19.777356], [6.846974, 8.301436, 17.522588], [3.958209, 4.97426, 19.805156], [2.246921, 4.691437, 17.497348], [0.857107, 8.895472, 19.779316], [6.432938, 11.280493, 17.531776], [3.42892, 7.856834, 19.788335], [1.777833, 7.578053, 17.491398], [6.153583, 6.694973, 19.74758], [4.506331, 6.538145, 17.485257], [3.048891, 10.811716, 19.792937], [-0.081852, 2.879617, 17.503999], [5.79101, 9.657882, 19.696274], [4.067082, 9.419572, 17.526028], [1.170186, 6.035549, 15.163805], [6.815509, 8.374514, 12.896445], [3.885747, 4.963441, 15.165369], [2.204212, 4.736517, 12.854176], [8.081346, 11.494083, 15.16604], [6.389392, 11.270506, 12.893431], [3.460269, 7.87212, 15.173517], [1.777725, 7.638288, 12.874058], [6.187799, 6.771233, 15.171984], [4.508083, 6.552265, 12.872721], [1.583429, 3.151745, 15.160613], [-0.106692, 2.919184, 12.892115], [5.774944, 9.681827, 15.19932], [4.082402, 9.441694, 12.893611], [1.10341, 6.113544, 10.512698], [6.807886, 8.425751, 8.175364], [3.926075, 5.012171, 10.518942], [2.21712, 4.842314, 8.360569], [8.071096, 11.519994, 10.530771], [4.865109, 3.549969, 8.326968], [3.435028, 7.852631, 10.523786], [1.812789, 7.6818, 8.262625], [6.173806, 6.851388, 10.566153], [4.611987, 6.522928, 8.200713], [1.574165, 3.156291, 10.525389], [7.165347, 5.543406, 8.389618], [5.741763, 9.69674, 10.578418], [4.068693, 9.444184, 8.344633]]}, "relaxed_by_dft_angstrom": {"symbols": ["Ti", "Ti", "Ti", "Ti", "Ti", "Ti", "Ti", "Ti", "Ti", "Ti", "Ti", "Ti", "Ti", "Ti", "Ti", "Ti", "Ti", "Ti", "Ti", "Ti", "Ti", "Ti", "Ti", "Ti", "Ti", "Ti", "Ti", "Ti", "Ti", "Ti", "Ti", "Bi", "Ti", "Ti", "Ti", "Ti", "Ti", "Ti", "Ti", "Ti", "Ti", "Ti", "Ti", "Ti", "Ti", "Ti", "Ti", "Ti", "Ti", "Ti", "Ti", "Ti", "Ti", "Ti", "Ti", "Ti", "Ti", "Ti", "Ti", "Ti", "Ti", "Ti", "Ti", "Ti", "Ti", "Ti", "Ti", "Ti", "Ti", "Ti", "Ti", "Ti", "Ti", "Ti", "Ti", "Ti", "Ti", "Ti", "Ti", "Ti", "Ti", "Ti", "Ti", "Ti"], "cell": [[7.33775, 2.541871, 0.0], [1.46755, 7.625613, 0.0], [-0.807153, 4.109358, 27.962689]], "positions": [[0.024684, 4.474983, 22.17752], [5.853392, 6.180667, 24.486158], [1.483641, 7.095133, 22.212415], [0.002994, 6.14122, 24.45731], [2.867062, 9.504104, 22.191925], [1.403649, 8.707788, 24.489938], [2.816283, 4.480087, 22.229895], [2.900511, 11.215399, 24.498994], [4.391864, 6.945859, 22.190793], [2.899423, 6.166152, 24.480415], [5.833137, 9.553049, 22.285448], [4.339484, 8.679991, 24.459256], [7.243152, 12.160638, 22.199033], [5.829526, 11.27664, 24.463031], [-0.018958, 4.450221, 26.81051], [8.110382, 9.641308, 1.144011], [1.43168, 6.991654, 26.817786], [0.781017, 2.014938, 1.187385], [2.907675, 9.522671, 26.804452], [2.278011, 4.560064, 1.157151], [4.375154, 12.067422, 26.813735], [3.724151, 7.086411, 1.148497], [4.374484, 6.986814, 26.803274], [3.709835, 2.008568, 1.13768], [5.847966, 9.521425, 26.790603], [5.196745, 4.559997, 1.143699], [7.312402, 12.080837, 26.805926], [6.672616, 7.073528, 1.134681], [2.271669, 7.883499, 3.433858], [8.028466, 9.538553, 5.723497], [2.273877, 2.846751, 3.464527], [0.820461, 1.938118, 5.911932], [3.770571, 5.37859, 3.501235], [2.258354, 4.597885, 5.742246], [5.258458, 7.929873, 3.44828], [3.791652, 7.067836, 5.7201], [5.148782, 2.845827, 3.454613], [5.288482, 9.560075, 5.797768], [6.629256, 5.353165, 3.458607], [5.157378, 4.5059, 5.86895], [8.149035, 7.937637, 3.44088], [6.663662, 7.056911, 5.752421], [1.167503, 5.951633, 19.782222], [6.842999, 8.30975, 17.521846], [3.953821, 4.982278, 19.807366], [2.243809, 4.700103, 17.498694], [0.849157, 8.90764, 19.770631], [6.430101, 11.284987, 17.529118], [3.424326, 7.869551, 19.790264], [1.776073, 7.587644, 17.490822], [6.147918, 6.704107, 19.754553], [4.504504, 6.546006, 17.483137], [3.040171, 10.827255, 19.796921], [-0.080769, 2.886417, 17.505662], [5.783991, 9.668959, 19.698376], [4.066288, 9.430494, 17.524155], [1.164958, 6.044849, 15.1715], [6.808342, 8.384263, 12.897051], [3.883435, 4.971366, 15.170042], [2.194977, 4.752955, 12.863778], [8.075838, 11.502617, 15.163845], [6.388257, 11.278737, 12.892696], [3.458561, 7.881223, 15.174721], [1.777069, 7.64654, 12.875045], [6.186387, 6.778128, 15.171452], [4.504672, 6.573213, 12.872622], [1.579397, 3.157255, 15.164311], [-0.109113, 2.938166, 12.882638], [5.76751, 9.692965, 15.196974], [4.075734, 9.456007, 12.887023], [1.085831, 6.123844, 10.530008], [6.800032, 8.462855, 8.135032], [3.900425, 5.041484, 10.540912], [2.204575, 4.907044, 8.349253], [8.088696, 11.544588, 10.529136], [4.843529, 3.618149, 8.375949], [3.427545, 7.86012, 10.518421], [1.790187, 7.702032, 8.264408], [6.159062, 6.871851, 10.558447], [4.613701, 6.539273, 8.200504], [1.581739, 3.193837, 10.514592], [7.16581, 5.597893, 8.352837], [5.738651, 9.699213, 10.578325], [4.055126, 9.479115, 8.329215]]}}, {"cell": "Σ7(0001) twist boundary with one Bi", "site": "in place of one Ti, 0.2 Å from site 2, with like sites only 2.93 Å apart, 12 neighbours at 2.86–3.04 Å and the next at 4.04", "energy_from_the_grain_eV": -0.482, "k_mesh": [5, 5, 1], "energy_eV": -220271.70910510514, "stress_GPa": [[0.0317, 0.0455, -0.3156], [0.0455, -0.0528, -0.3408], [-0.3156, -0.3408, -0.7206]], "total_site_moment_bohr_magnetons": 0.0, "start_made_by": "relaxation in the learned potential PET-MAD", "start_angstrom": {"symbols": ["Ti", "Ti", "Ti", "Ti", "Ti", "Ti", "Ti", "Ti", "Ti", "Ti", "Ti", "Ti", "Ti", "Ti", "Ti", "Ti", "Ti", "Ti", "Ti", "Ti", "Ti", "Ti", "Ti", "Ti", "Ti", "Ti", "Ti", "Ti", "Ti", "Ti", "Ti", "Ti", "Ti", "Ti", "Ti", "Ti", "Ti", "Ti", "Ti", "Ti", "Ti", "Ti", "Ti", "Ti", "Ti", "Ti", "Ti", "Ti", "Ti", "Ti", "Bi", "Ti", "Ti", "Ti", "Ti", "Ti", "Ti", "Ti", "Ti", "Ti", "Ti", "Ti", "Ti", "Ti", "Ti", "Ti", "Ti", "Ti", "Ti", "Ti", "Ti", "Ti", "Ti", "Ti", "Ti", "Ti", "Ti", "Ti", "Ti", "Ti", "Ti", "Ti", "Ti", "Ti"], "cell": [[7.33775, 2.541871, 0.0], [1.46755, 7.625613, 0.0], [-0.807153, 4.109358, 27.962689]], "positions": [[0.101776, 4.620398, 22.336594], [5.908948, 6.292714, 24.532929], [1.507816, 7.206354, 22.151365], [0.036372, 6.305856, 24.521232], [2.983979, 9.57047, 22.286694], [1.450741, 8.829599, 24.513738], [2.824581, 4.618941, 22.181074], [2.976887, 11.331338, 24.551347], [4.429737, 7.108868, 22.365739], [2.892941, 6.285041, 24.502466], [5.898817, 9.788504, 22.347813], [4.40776, 8.81651, 24.535401], [7.35467, 12.27003, 22.23757], [5.873667, 11.466808, 24.487315], [0.009352, 4.598727, 26.860818], [8.133044, 9.781863, 1.193953], [1.475056, 7.138383, 26.864163], [0.798445, 2.155288, 1.185442], [2.922584, 9.656992, 26.879393], [2.270448, 4.700644, 1.220531], [4.408687, 12.215444, 26.858577], [3.733544, 7.244949, 1.195367], [4.408528, 7.114135, 26.86539], [3.737627, 2.158295, 1.184192], [5.869354, 9.681364, 26.840017], [5.210798, 4.704884, 1.185459], [7.354046, 12.210293, 26.869721], [6.669682, 7.236944, 1.180103], [2.2372, 8.048164, 3.51298], [8.042653, 9.742715, 5.807923], [2.263026, 2.947736, 3.54267], [0.825763, 2.070565, 5.803596], [3.76281, 5.555415, 3.550093], [2.255859, 4.671474, 5.71576], [5.193999, 8.071543, 3.521981], [3.679633, 7.291094, 5.806502], [5.184047, 3.016345, 3.511668], [5.261135, 9.741822, 5.796626], [6.6875, 5.517077, 3.50542], [5.219823, 4.719903, 5.820539], [8.091118, 8.08365, 3.546193], [6.604483, 7.132962, 5.779445], [1.192322, 5.882702, 19.760065], [6.808679, 8.207481, 17.451935], [3.866092, 4.770353, 19.695169], [2.214446, 4.578846, 17.426084], [0.718795, 8.696798, 19.676718], [6.349008, 11.077873, 17.44327], [3.331856, 7.767968, 19.808229], [1.759659, 7.453748, 17.446963], [6.122728, 6.612202, 19.826732], [4.462284, 6.413974, 17.434456], [3.031439, 10.700927, 19.807603], [-0.13662, 2.750833, 17.428812], [5.688264, 9.561575, 19.723015], [3.979738, 9.331776, 17.493632], [1.123158, 5.916209, 15.114819], [6.79297, 8.240705, 12.833588], [3.860473, 4.844049, 15.104119], [2.18429, 4.603825, 12.801486], [8.053389, 11.362871, 15.113233], [6.37684, 11.126982, 12.839568], [3.429246, 7.735334, 15.135187], [1.771448, 7.504999, 12.828687], [6.160337, 6.641851, 15.1586], [4.504097, 6.415199, 12.826552], [1.546282, 3.022407, 15.116926], [-0.123943, 2.78711, 12.832299], [5.725236, 9.532911, 15.142206], [4.065814, 9.320734, 12.835509], [1.124916, 5.983707, 10.474197], [6.812658, 8.334285, 8.206937], [3.908895, 4.858605, 10.479854], [2.202058, 4.624263, 8.305394], [8.066192, 11.398106, 10.499593], [4.94996, 3.461312, 8.237053], [3.470296, 7.736949, 10.514409], [1.857396, 7.591804, 8.240168], [6.203111, 6.698147, 10.509827], [4.576057, 6.405235, 8.220006], [1.546891, 3.004149, 10.474947], [7.152393, 5.378551, 8.212482], [5.731563, 9.579491, 10.513848], [4.043241, 9.307651, 8.204966]]}, "relaxed_by_dft_angstrom": {"symbols": ["Ti", "Ti", "Ti", "Ti", "Ti", "Ti", "Ti", "Ti", "Ti", "Ti", "Ti", "Ti", "Ti", "Ti", "Ti", "Ti", "Ti", "Ti", "Ti", "Ti", "Ti", "Ti", "Ti", "Ti", "Ti", "Ti", "Ti", "Ti", "Ti", "Ti", "Ti", "Ti", "Ti", "Ti", "Ti", "Ti", "Ti", "Ti", "Ti", "Ti", "Ti", "Ti", "Ti", "Ti", "Ti", "Ti", "Ti", "Ti", "Ti", "Ti", "Bi", "Ti", "Ti", "Ti", "Ti", "Ti", "Ti", "Ti", "Ti", "Ti", "Ti", "Ti", "Ti", "Ti", "Ti", "Ti", "Ti", "Ti", "Ti", "Ti", "Ti", "Ti", "Ti", "Ti", "Ti", "Ti", "Ti", "Ti", "Ti", "Ti", "Ti", "Ti", "Ti", "Ti"], "cell": [[7.33775, 2.541871, 0.0], [1.46755, 7.625613, 0.0], [-0.807153, 4.109358, 27.962689]], "positions": [[0.120127, 4.639768, 22.347994], [5.922936, 6.285974, 24.537296], [1.517254, 7.221615, 22.126459], [0.037405, 6.368836, 24.508248], [3.030722, 9.587007, 22.267761], [1.505353, 8.839501, 24.494839], [2.851231, 4.634134, 22.189804], [3.01689, 11.345131, 24.541312], [4.443647, 7.144762, 22.345758], [2.885602, 6.284921, 24.49218], [5.920225, 9.822893, 22.320334], [4.44856, 8.846231, 24.541409], [7.36046, 12.269324, 22.237363], [5.891029, 11.463606, 24.508048], [0.023423, 4.612764, 26.851766], [8.143819, 9.790471, 1.188843], [1.488523, 7.145033, 26.861985], [0.813556, 2.154675, 1.18242], [2.940503, 9.669244, 26.875351], [2.279506, 4.703803, 1.216054], [4.426839, 12.22323, 26.863265], [3.741518, 7.248496, 1.186395], [4.419653, 7.114485, 26.851619], [3.750671, 2.164314, 1.183769], [5.887702, 9.691069, 26.852464], [5.216436, 4.702876, 1.183923], [7.377573, 12.211117, 26.866737], [6.681791, 7.242173, 1.184461], [2.245218, 8.054508, 3.515955], [8.048767, 9.757385, 5.812342], [2.268057, 2.958506, 3.538276], [0.833007, 2.085694, 5.801277], [3.76716, 5.560578, 3.543786], [2.258335, 4.68618, 5.714462], [5.192745, 8.076931, 3.522837], [3.684515, 7.304819, 5.806746], [5.192752, 3.023587, 3.510004], [5.264862, 9.757147, 5.790844], [6.692462, 5.523353, 3.503731], [5.222401, 4.736251, 5.823011], [8.096068, 8.093672, 3.544186], [6.606417, 7.149118, 5.777462], [1.140392, 5.842752, 19.758227], [6.775248, 8.211816, 17.441475], [3.862799, 4.740781, 19.73031], [2.183532, 4.556171, 17.433508], [0.677674, 8.667174, 19.685694], [6.320502, 11.053393, 17.437996], [3.285735, 7.759668, 19.803774], [1.747637, 7.437634, 17.40201], [6.075736, 6.582075, 19.912437], [4.438689, 6.38741, 17.439939], [2.97679, 10.693577, 19.808788], [-0.124243, 2.761209, 17.447579], [5.637291, 9.517093, 19.732644], [3.98777, 9.316859, 17.474478], [1.116592, 5.899495, 15.121971], [6.788569, 8.229378, 12.833915], [3.837436, 4.835441, 15.11525], [2.178199, 4.59607, 12.802524], [8.0378, 11.360145, 15.130622], [6.376703, 11.130556, 12.832706], [3.435923, 7.733546, 15.13865], [1.764193, 7.502901, 12.828313], [6.142392, 6.630749, 15.177533], [4.499566, 6.410621, 12.830657], [1.542768, 3.009577, 15.127037], [-0.127664, 2.78197, 12.838506], [5.722979, 9.537528, 15.138995], [4.064848, 9.315336, 12.826823], [1.126662, 5.977078, 10.474053], [6.809213, 8.322076, 8.209764], [3.902853, 4.848158, 10.481986], [2.196617, 4.612667, 8.302879], [8.064426, 11.39488, 10.495312], [4.945197, 3.453615, 8.227524], [3.464586, 7.73246, 10.515212], [1.846384, 7.583696, 8.238945], [6.199226, 6.688911, 10.508878], [4.565423, 6.393674, 8.22435], [1.544498, 3.000563, 10.47922], [7.14641, 5.368499, 8.216424], [5.731168, 9.5724, 10.514562], [4.038652, 9.299813, 8.200698]]}}, {"cell": "Σ7(0001) twist boundary with one Bi", "site": "in place of one Ti, 0.0 Å from site 6, with like sites only 2.92 Å apart, 12 neighbours at 2.88–3.04 Å and the next at 4.15", "energy_from_the_grain_eV": -0.094, "k_mesh": [5, 5, 1], "energy_eV": -220271.32360572758, "stress_GPa": [[-0.1288, -0.0522, -0.0057], [-0.0522, 0.0287, 0.144], [-0.0057, 0.144, -0.6562]], "total_site_moment_bohr_magnetons": 0.0, "start_made_by": "relaxation in the learned potential PET-MAD", "start_angstrom": {"symbols": ["Ti", "Ti", "Ti", "Ti", "Ti", "Ti", "Ti", "Bi", "Ti", "Ti", "Ti", "Ti", "Ti", "Ti", "Ti", "Ti", "Ti", "Ti", "Ti", "Ti", "Ti", "Ti", "Ti", "Ti", "Ti", "Ti", "Ti", "Ti", "Ti", "Ti", "Ti", "Ti", "Ti", "Ti", "Ti", "Ti", "Ti", "Ti", "Ti", "Ti", "Ti", "Ti", "Ti", "Ti", "Ti", "Ti", "Ti", "Ti", "Ti", "Ti", "Ti", "Ti", "Ti", "Ti", "Ti", "Ti", "Ti", "Ti", "Ti", "Ti", "Ti", "Ti", "Ti", "Ti", "Ti", "Ti", "Ti", "Ti", "Ti", "Ti", "Ti", "Ti", "Ti", "Ti", "Ti", "Ti", "Ti", "Ti", "Ti", "Ti", "Ti", "Ti", "Ti", "Ti"], "cell": [[7.33775, 2.541871, 0.0], [1.46755, 7.625613, 0.0], [-0.807153, 4.109358, 27.962689]], "positions": [[-0.011726, 4.445634, 22.098515], [5.766064, 6.142543, 24.498902], [1.495581, 7.147561, 22.167701], [-0.003077, 6.216464, 24.474343], [2.907927, 9.483528, 22.158203], [1.341704, 8.714488, 24.510046], [2.823192, 4.515733, 22.166264], [2.88894, 11.252483, 24.51398], [4.406072, 6.954376, 22.172683], [2.890908, 6.284311, 24.489731], [5.895959, 9.523274, 22.243704], [4.417526, 8.670818, 24.472554], [7.187051, 12.135631, 22.173316], [5.862497, 11.249499, 24.480715], [-0.068845, 4.494311, 26.88619], [8.078008, 9.716678, 1.201977], [1.421038, 7.085212, 26.892941], [0.767399, 2.077564, 1.204204], [2.890695, 9.550266, 26.903593], [2.223403, 4.641286, 1.235521], [4.364048, 12.14012, 26.898367], [3.686959, 7.172323, 1.172238], [4.352268, 7.036131, 26.835846], [3.700997, 2.089525, 1.194993], [5.863114, 9.545037, 26.863997], [5.164081, 4.627425, 1.192954], [7.245275, 12.100406, 26.89597], [6.613578, 7.153879, 1.200684], [2.200939, 7.995732, 3.523215], [8.027132, 9.710159, 5.820652], [2.230656, 2.893226, 3.562861], [0.794381, 2.032133, 5.829803], [3.727661, 5.503673, 3.560646], [2.225786, 4.629037, 5.728622], [5.15727, 8.022489, 3.537635], [3.653695, 7.249611, 5.795991], [5.150017, 2.966259, 3.524856], [5.249618, 9.707155, 5.81589], [6.655957, 5.465652, 3.527682], [5.19163, 4.700578, 5.825247], [8.054881, 8.032812, 3.560369], [6.578771, 7.108162, 5.809558], [1.164704, 5.918863, 19.770855], [6.857468, 8.302929, 17.477933], [3.965573, 4.981474, 19.756939], [2.249716, 4.676263, 17.461088], [0.879894, 8.923236, 19.768264], [6.445397, 11.274474, 17.495347], [3.410077, 7.860474, 19.781163], [1.783509, 7.561862, 17.466372], [6.149366, 6.733935, 19.669495], [4.507825, 6.528308, 17.437168], [3.041687, 10.83181, 19.811823], [-0.067199, 2.862205, 17.470131], [5.799695, 9.67431, 19.666016], [4.077768, 9.407395, 17.500361], [1.189498, 6.00231, 15.130046], [6.835491, 8.318207, 12.854818], [3.900403, 4.929511, 15.129223], [2.223489, 4.675816, 12.817758], [8.096465, 11.457208, 15.138333], [6.416961, 11.205862, 12.856334], [3.478982, 7.843038, 15.146984], [1.810579, 7.581002, 12.844207], [6.207125, 6.736325, 15.134289], [4.537543, 6.487048, 12.839056], [1.602438, 3.115988, 15.134788], [-0.081096, 2.858408, 12.853158], [5.789429, 9.648721, 15.165507], [4.113207, 9.392116, 12.854169], [1.15706, 6.036162, 10.490388], [6.834045, 8.359781, 8.224068], [3.944637, 4.911554, 10.488743], [2.229038, 4.667144, 8.319416], [8.094536, 11.447393, 10.515154], [4.972775, 3.481615, 8.247327], [3.496256, 7.789363, 10.524724], [1.87306, 7.627009, 8.237594], [6.229346, 6.752448, 10.528545], [4.6028, 6.447105, 8.221857], [1.578591, 3.06111, 10.493151], [7.181499, 5.412645, 8.248055], [5.76098, 9.632905, 10.529605], [4.053235, 9.346091, 8.231514]]}, "relaxed_by_dft_angstrom": {"symbols": ["Ti", "Ti", "Ti", "Ti", "Ti", "Ti", "Ti", "Bi", "Ti", "Ti", "Ti", "Ti", "Ti", "Ti", "Ti", "Ti", "Ti", "Ti", "Ti", "Ti", "Ti", "Ti", "Ti", "Ti", "Ti", "Ti", "Ti", "Ti", "Ti", "Ti", "Ti", "Ti", "Ti", "Ti", "Ti", "Ti", "Ti", "Ti", "Ti", "Ti", "Ti", "Ti", "Ti", "Ti", "Ti", "Ti", "Ti", "Ti", "Ti", "Ti", "Ti", "Ti", "Ti", "Ti", "Ti", "Ti", "Ti", "Ti", "Ti", "Ti", "Ti", "Ti", "Ti", "Ti", "Ti", "Ti", "Ti", "Ti", "Ti", "Ti", "Ti", "Ti", "Ti", "Ti", "Ti", "Ti", "Ti", "Ti", "Ti", "Ti", "Ti", "Ti", "Ti", "Ti"], "cell": [[7.33775, 2.541871, 0.0], [1.46755, 7.625613, 0.0], [-0.807153, 4.109358, 27.962689]], "positions": [[-0.023337, 4.418079, 22.080202], [5.786376, 6.156571, 24.489905], [1.500571, 7.134597, 22.165506], [0.024539, 6.204912, 24.477178], [2.897847, 9.460138, 22.14803], [1.354524, 8.723145, 24.517508], [2.806516, 4.484504, 22.138373], [2.89793, 11.244672, 24.515896], [4.400505, 6.92614, 22.122938], [2.918235, 6.270809, 24.47788], [5.896328, 9.505684, 22.242704], [4.434664, 8.670774, 24.463679], [7.17267, 12.130667, 22.167706], [5.84766, 11.239704, 24.478242], [-0.073781, 4.495156, 26.894127], [8.071699, 9.701244, 1.192148], [1.4125, 7.077838, 26.894963], [0.768655, 2.071532, 1.206555], [2.873335, 9.54086, 26.917129], [2.216172, 4.632305, 1.236592], [4.364421, 12.133807, 26.908827], [3.686417, 7.169154, 1.176929], [4.352805, 7.036006, 26.837742], [3.698813, 2.10003, 1.190805], [5.869757, 9.542, 26.857566], [5.177637, 4.622544, 1.184069], [7.243985, 12.09391, 26.880379], [6.623302, 7.148373, 1.198368], [2.198959, 7.989163, 3.5224], [8.026096, 9.708146, 5.824876], [2.231008, 2.890041, 3.565164], [0.796852, 2.030573, 5.832043], [3.734916, 5.502821, 3.561509], [2.228474, 4.631518, 5.728892], [5.158525, 8.028179, 3.540999], [3.657453, 7.25906, 5.803581], [5.151582, 2.968169, 3.526672], [5.255342, 9.710371, 5.816833], [6.657817, 5.466437, 3.527102], [5.194659, 4.70077, 5.831054], [8.058134, 8.0345, 3.559162], [6.580992, 7.106262, 5.80719], [1.153213, 5.925309, 19.775555], [6.854931, 8.316578, 17.466249], [3.962022, 5.006486, 19.784424], [2.241732, 4.685157, 17.472838], [0.869752, 8.919708, 19.780154], [6.441744, 11.289231, 17.494826], [3.412775, 7.880979, 19.766215], [1.77349, 7.570687, 17.471228], [6.149189, 6.737454, 19.665115], [4.500627, 6.535236, 17.434175], [3.06311, 10.836042, 19.821808], [-0.049034, 2.855458, 17.480785], [5.803333, 9.681034, 19.67234], [4.086371, 9.423626, 17.50222], [1.191844, 6.006002, 15.134481], [6.834631, 8.3183, 12.855505], [3.892383, 4.9282, 15.13418], [2.221793, 4.679575, 12.821762], [8.091573, 11.458683, 15.144465], [6.416609, 11.21006, 12.856327], [3.474094, 7.849485, 15.151277], [1.809527, 7.584081, 12.846195], [6.20393, 6.734097, 15.143369], [4.537316, 6.493813, 12.84335], [1.600079, 3.12029, 15.141441], [-0.082844, 2.862683, 12.856386], [5.788017, 9.654314, 15.164766], [4.111124, 9.397002, 12.856464], [1.155035, 6.039223, 10.492922], [6.830518, 8.365554, 8.218748], [3.941895, 4.913925, 10.493356], [2.22547, 4.670276, 8.32054], [8.096722, 11.449448, 10.514653], [4.971981, 3.489296, 8.250778], [3.494091, 7.791041, 10.526181], [1.870991, 7.635282, 8.235602], [6.228279, 6.754988, 10.52843], [4.598213, 6.449522, 8.223692], [1.57758, 3.063692, 10.496392], [7.177006, 5.416743, 8.244491], [5.760196, 9.633581, 10.531739], [4.050017, 9.351304, 8.230077]]}}], "run_times": ["r²SCAN lattice constants in the DFT code (2 atoms): 86 s on 16 vCPUs (Intel Xeon).", "r²SCAN equation of state in the DFT code (2 atoms): 23 s on 16 vCPUs (Intel Xeon).", "vibrations with the learned potential PET-MAD (96 atoms): 45 s on 16 vCPUs (AMD EPYC).", "search for sites, and vibrations, with the learned potential PET-MAD, 4 runs (84 to 112 atoms): 107 to 326 s each on 16 vCPUs (AMD EPYC).", "r²SCAN relaxation, 14 runs (84 to 112 atoms): 31 to 988 s each on 16 vCPUs (AMD EPYC, Intel Xeon).", "search for the boundary's structure with the learned potential PET-MAD, 3 runs (84 to 112 atoms): 113 to 236 s each on 16 vCPUs (AMD EPYC, Intel Xeon)."]}